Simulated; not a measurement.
{"series": "Quadrupole couplings: added H atoms in amorphous Ga–Zn oxide (Ga:Zn = 2:1)", "what_changes": "the site", "about": "These values are gathered from the members' own records, and the series may have further members that aren't given here. A pair of members is compared in the methods that have both. The methods disagree on it if two put it in opposite orders, each by more than any stated margin, and it's otherwise too close to tell if one is within that margin. Signs are counted likewise. A percentage is null where the mean size is within the margin. Agreement between methods doesn't show that they're right.", "quantities": [{"quantity": "the size of ⁷¹Ga's C_Q at the nearest metal to an H on metal at charge −1, in MHz", "methods_and_checks": ["Plane-wave PAW DFT in VASP 6.6.1, with the potentials In_d, Ga_d_GW, Zn, O and H, at 450 eV, in a periodic amorphous cell of about 72 metal atoms, made self-consistent at the one k-point (¼, ¼, ¼). Each run begins with a rough one in PBEsol, which in a charged cell gives a BRMIX warning, as it starts from neutral atoms. Every run is a single point at a structure that r²SCAN relaxed in our DFT code, in a cell that a learned potential had quenched. A defect's structure is a minimum from a search about one site. It needn't be the lowest there, nor its charge the stable one. The cell has one defect for about 100 O, and a uniform background cancels any charge. Its O are matched to the perfect film's by the least movement, which also names any vacant site, and a distance from the defect is from the nearest of that site and its H. r²SCAN and LAK are meta-GGAs, and HSE06 is a screened hybrid. A quadrupole coupling, as NMR sees it, is C_Q = eQV_zz/h, where V_zz is the largest principal value in size of the electric field gradient at the nucleus, with the atoms at rest and no spin. η is that tensor's asymmetry, from 0 to 1, and near 1 the sign of C_Q means little. Q is 2.85783 for ²H, −25.58 for ¹⁷O, 772 for ¹¹⁵In, 107 for ⁷¹Ga and 122 for ⁶⁷Zn, in mb (Pyykkö, Mol. Phys. 116, 1328, 2018), the last good to 8%. The cores are frozen, so their polarisation is left out. The atoms described are any H, any hydroxyl's O, the nearest metal to any H on metal and, where electrons are trapped, the nearby metal or pair of metals whose spheres gain most s electrons in r²SCAN. Beside an H, those must also match the metals that hold the electrons in our DFT code. If that leaves no O or no metal, the most changed one is added, which is that within 4 Å whose 1s level the defect moves most, up or down. In, Ga and Zn count as bonded to O within 2.65, 2.35 and 2.5 Å, and to H within 2.45, 2.2 and 2.25, and H to O within 1.3. Against PySCF's r²SCAN with all electrons in 11 small molecules, the gradients at In, Ga and Zn were on average 10 to 12% too small with the usual potentials, and 2 to 4% with semicore ones, which free the next s and p shells. With either they were about 4% too small at O, and 3% too large at H. In four cells of amorphous InGaZnO₄, semicore potentials raised In's by 10%, Ga's by 9% and Zn's by 4%. No value here is corrected for that. In five defects' cells with the usual potentials, a cutoff of 600 eV or four k-points moved an element's in r²SCAN by under 1% on average. No larger cell was tried, and no second code has repeated a film. Against seven measured couplings of Zn, Ga and O in crystalline oxides and hydroxides, r²SCAN's median miss was 20%, which misses our bar of 15%, LAK's 20% and HSE06's 18%. r²SCAN's were 20 to 26% too small at three Ga, 43% at the one Zn, and up to 17% too large at three O. With semicore potentials, which we tried afterwards, its median miss was 18%. We found none at In or H, or in a film."], "members": [{"member": "cell 1, site 101, Ga 10 (3 O and 1 H)", "note": "Its form leaves a lasting rearrangement of the film. Its form is of a sort that usually isn't the lowest at this charge.", "LAK": 13.8, "HSE06": 14.0}, {"member": "cell 1, site 114, Ga 20 (3 O and 1 H)", "note": "Its form is of a sort that usually isn't the lowest at this charge.", "r²SCAN": 36.1, "LAK": 36.0, "HSE06": 36.6}, {"member": "cell 1, site 127, Ga 32 (3 O and 1 H)", "note": "Its form leaves a lasting rearrangement of the film. Its form is of a sort that usually isn't the lowest at this charge.", "r²SCAN": 9.8, "LAK": 9.6, "HSE06": 10.1}, {"member": "cell 1, site 96, Ga 25 (4 O and 1 H)", "note": "Its form leaves a lasting rearrangement of the film. Its form is of a sort that usually isn't the lowest at this charge.", "r²SCAN": 15.9, "LAK": 15.9, "HSE06": 16.3}, {"note": "Its form leaves a lasting rearrangement of the film. Its form is of a sort that usually isn't the lowest at this charge.", "r²SCAN": 11.6, "LAK": 11.8, "HSE06": 11.7}, {"member": "cell 2, site 156, Ga 12 (3 O and 1 H)", "note": "Its form is of a sort that usually isn't the lowest at this charge.", "LAK": 27.0, "HSE06": 27.6}, {"member": "cell 3, site 101, Ga 20 (3 O and 1 H)", "note": "Its form is of a sort that usually isn't the lowest at this charge.", "r²SCAN": 18.5, "LAK": 18.3}, {"member": "cell 3, site 103, Ga 30 (3 O and 1 H)", "note": "Its form is of a sort that usually isn't the lowest at this charge.", "r²SCAN": 15.5, "LAK": 15.4, "HSE06": 15.8}, {"member": "cell 3, site 93, Ga 21 (5 O and 1 H)", "note": "Its form is of a sort that usually isn't the lowest at this charge.", "r²SCAN": 14.0, "LAK": 14.3, "HSE06": 14.3}, {"member": "cell 4, site 103, Ga 40 (3 O and 1 H)", "note": "Its form leaves a lasting rearrangement of the film. Its form is of a sort that usually isn't the lowest at this charge.", "r²SCAN": 22.3, "LAK": 22.1, "HSE06": 22.8}, {"member": "cell 4, site 104, Ga 18 (3 O and 1 H)", "note": "Its form is of a sort that usually isn't the lowest at this charge.", "r²SCAN": 16.8, "LAK": 16.7, "HSE06": 17.2}, {"member": "cell 5, site 118, Ga 33 (3 O and 1 H)", "note": "Its form is of a sort that usually isn't the lowest at this charge.", "r²SCAN": 27.0, "LAK": 26.8, "HSE06": 27.5}, {"member": "cell 5, site 133, Ga 5 (3 O and 1 H)", "note": "Its form leaves a lasting rearrangement of the film. Its form is of a sort that usually isn't the lowest at this charge.", "r²SCAN": 22.3, "LAK": 22.2, "HSE06": 22.8}, {"note": "Its form leaves a lasting rearrangement of the film. Its form is of a sort that usually isn't the lowest at this charge.", "LAK": 33.0, "HSE06": 33.9}, {"member": "cell 5, site 164, Ga 21 (4 O and 1 H)", "note": "Its form is of a sort that usually isn't the lowest at this charge.", "r²SCAN": 11.6, "LAK": 11.6, "HSE06": 12.1}, {"note": "Its form is of a sort that usually isn't the lowest at this charge.", "r²SCAN": 17.1, "LAK": 17.2, "HSE06": 18.0}, {"member": "cell 6, site 112, Ga 1 (3 O and 1 H)", "note": "Its form leaves a lasting rearrangement of the film. Its form is of a sort that usually isn't the lowest at this charge.", "r²SCAN": 10.8, "LAK": 10.8, "HSE06": 11.3}, {"member": "cell 6, site 79, Ga 40 (3 O and 1 H)", "note": "Its form leaves a lasting rearrangement of the film. Its form is of a sort that usually isn't the lowest at this charge.", "r²SCAN": 15.5, "LAK": 15.3, "HSE06": 15.6}, {"member": "cell 6, site 94, Ga 32 (4 O and 1 H)", "note": "Its form is of a sort that usually isn't the lowest at this charge."}, {"member": "cell 7, site 112, Ga 8 (3 O and 1 H)", "note": "Its form is of a sort that usually isn't the lowest at this charge.", "r²SCAN": 26.7, "LAK": 26.6, "HSE06": 27.1}, {"member": "cell 7, site 136, Ga 24 (4 O and 1 H)", "note": "Its form is of a sort that usually isn't the lowest at this charge.", "r²SCAN": 31.5, "LAK": 31.8, "HSE06": 32.7}, {"member": "cell 7, site 140, Ga 44 (4 O and 1 H)", "note": "Its form is of a sort that usually isn't the lowest at this charge.", "r²SCAN": 16.6, "LAK": 16.6, "HSE06": 16.9}, {"member": "cell 7, site 88, Ga 29 (4 O and 1 H)", "note": "Its form is of a sort that usually isn't the lowest at this charge.", "r²SCAN": 33.4, "LAK": 33.5, "HSE06": 34.6}, {"member": "cell 8, site 160, Ga 34 (4 O and 1 H)", "note": "Its form leaves a lasting rearrangement of the film. Its form is of a sort that usually isn't the lowest at this charge.", "r²SCAN": 36.0, "LAK": 36.3, "HSE06": 36.9}]}, {"quantity": "the size of ⁷¹Ga's C_Q at a metal with a share of the trapped electrons at charge −1 (with two electrons trapped on metals), in MHz", "methods_and_checks": ["Plane-wave PAW DFT in VASP 6.6.1, with the potentials In_d, Ga_d_GW, Zn, O and H, at 450 eV, in a periodic amorphous cell of about 72 metal atoms, made self-consistent at the one k-point (¼, ¼, ¼). Each run begins with a rough one in PBEsol, which in a charged cell gives a BRMIX warning, as it starts from neutral atoms. Every run is a single point at a structure that r²SCAN relaxed in our DFT code, in a cell that a learned potential had quenched. A defect's structure is a minimum from a search about one site. It needn't be the lowest there, nor its charge the stable one. The cell has one defect for about 100 O, and a uniform background cancels any charge. Its O are matched to the perfect film's by the least movement, which also names any vacant site, and a distance from the defect is from the nearest of that site and its H. r²SCAN and LAK are meta-GGAs, and HSE06 is a screened hybrid. A quadrupole coupling, as NMR sees it, is C_Q = eQV_zz/h, where V_zz is the largest principal value in size of the electric field gradient at the nucleus, with the atoms at rest and no spin. η is that tensor's asymmetry, from 0 to 1, and near 1 the sign of C_Q means little. Q is 2.85783 for ²H, −25.58 for ¹⁷O, 772 for ¹¹⁵In, 107 for ⁷¹Ga and 122 for ⁶⁷Zn, in mb (Pyykkö, Mol. Phys. 116, 1328, 2018), the last good to 8%. The cores are frozen, so their polarisation is left out. The atoms described are any H, any hydroxyl's O, the nearest metal to any H on metal and, where electrons are trapped, the nearby metal or pair of metals whose spheres gain most s electrons in r²SCAN. Beside an H, those must also match the metals that hold the electrons in our DFT code. If that leaves no O or no metal, the most changed one is added, which is that within 4 Å whose 1s level the defect moves most, up or down. In, Ga and Zn count as bonded to O within 2.65, 2.35 and 2.5 Å, and to H within 2.45, 2.2 and 2.25, and H to O within 1.3. Against PySCF's r²SCAN with all electrons in 11 small molecules, the gradients at In, Ga and Zn were on average 10 to 12% too small with the usual potentials, and 2 to 4% with semicore ones, which free the next s and p shells. With either they were about 4% too small at O, and 3% too large at H. In four cells of amorphous InGaZnO₄, semicore potentials raised In's by 10%, Ga's by 9% and Zn's by 4%. No value here is corrected for that. In five defects' cells with the usual potentials, a cutoff of 600 eV or four k-points moved an element's in r²SCAN by under 1% on average. No larger cell was tried, and no second code has repeated a film. Against seven measured couplings of Zn, Ga and O in crystalline oxides and hydroxides, r²SCAN's median miss was 20%, which misses our bar of 15%, LAK's 20% and HSE06's 18%. r²SCAN's were 20 to 26% too small at three Ga, 43% at the one Zn, and up to 17% too large at three O. With semicore potentials, which we tried afterwards, its median miss was 18%. We found none at In or H, or in a film."], "members": [{"member": "cell 1, site 101, Ga 18 (3 O)", "note": "Its form leaves a lasting rearrangement of the film. Its form lies over another that a wider search found at its site. Its form is of a sort that in HSE06 is almost never as stable as charge +1, except in Ga-rich films with no In.", "r²SCAN": 22.7, "LAK": 23.8, "HSE06": 23.9}, {"member": "cell 1, site 114, Ga 13 (3 O)", "note": "Its form leaves a lasting rearrangement of the film. Its form is of a sort that in HSE06 is almost never as stable as charge +1, except in Ga-rich films with no In.", "r²SCAN": 16.7, "LAK": 17.4, "HSE06": 17.3}, {"member": "cell 1, site 114, Ga 47 (3 O)", "note": "Its form leaves a lasting rearrangement of the film. Its form is of a sort that in HSE06 is almost never as stable as charge +1, except in Ga-rich films with no In.", "r²SCAN": 26.8, "LAK": 28.0}, {"member": "cell 1, site 127, Ga 32 (3 O)", "note": "Its form leaves a lasting rearrangement of the film. Its form is of a sort that in HSE06 is almost never as stable as charge +1, except in Ga-rich films with no In.", "LAK": 29.6, "HSE06": 29.6}, {"member": "cell 1, site 96, Ga 0 (3 O)", "note": "Its form is of a sort that in HSE06 is almost never as stable as charge +1, except in Ga-rich films with no In.", "r²SCAN": 15.7, "LAK": 16.3, "HSE06": 16.5}, {"member": "cell 1, site 96, Ga 44 (3 O)", "note": "Its form is of a sort that in HSE06 is almost never as stable as charge +1, except in Ga-rich films with no In.", "r²SCAN": 26.5, "LAK": 28.4, "HSE06": 27.8}, {"note": "Its form leaves a lasting rearrangement of the film. Its form is of a sort that in HSE06 is almost never as stable as charge +1, except in Ga-rich films with no In.", "r²SCAN": 28.6, "LAK": 29.6, "HSE06": 29.5}, {"note": "Its form leaves a lasting rearrangement of the film. Its form is of a sort that in HSE06 is almost never as stable as charge +1, except in Ga-rich films with no In.", "r²SCAN": 20.9, "HSE06": 22.2}, {"member": "cell 2, site 156, Ga 12 (3 O)", "note": "Its form is of a sort that in HSE06 is almost never as stable as charge +1, except in Ga-rich films with no In.", "r²SCAN": 29.5, "LAK": 30.4, "HSE06": 30.4}, {"member": "cell 2, site 156, Ga 44 (3 O)", "note": "Its form is of a sort that in HSE06 is almost never as stable as charge +1, except in Ga-rich films with no In.", "LAK": 35.1, "HSE06": 35.2}, {"member": "cell 2, site 87, Ga 19 (3 O)", "note": "Its form leaves a lasting rearrangement of the film. Its form lies over another that a wider search found at its site. Its form is of a sort that in HSE06 is almost never as stable as charge +1, except in Ga-rich films with no In."}, {"member": "cell 3, site 101, Ga 25 (3 O)", "note": "Its form leaves a lasting rearrangement of the film. Its form is of a sort that in HSE06 is almost never as stable as charge +1, except in Ga-rich films with no In.", "r²SCAN": 29.1, "LAK": 30.6, "HSE06": 30.3}, {"member": "cell 3, site 103, Ga 42 (3 O)", "note": "Its form is of a sort that in HSE06 is almost never as stable as charge +1, except in Ga-rich films with no In.", "r²SCAN": 24.0, "LAK": 25.4, "HSE06": 25.3}, {"member": "cell 3, site 167, Ga 22 (3 O)", "note": "Its form is of a sort that in HSE06 is almost never as stable as charge +1, except in Ga-rich films with no In.", "HSE06": 26.5}, {"member": "cell 3, site 167, Ga 5 (3 O)", "note": "Its form is of a sort that in HSE06 is almost never as stable as charge +1, except in Ga-rich films with no In.", "r²SCAN": 12.5, "HSE06": 13.1}, {"member": "cell 3, site 93, Ga 20 (2 O)", "note": "Its form is of a sort that in HSE06 is almost never as stable as charge +1, except in Ga-rich films with no In.", "r²SCAN": 50.9, "LAK": 51.9, "HSE06": 51.9}, {"member": "cell 4, site 103, Ga 41 (3 O)", "note": "Its form leaves a lasting rearrangement of the film. Its form is of a sort that in HSE06 is almost never as stable as charge +1, except in Ga-rich films with no In.", "r²SCAN": 30.9, "LAK": 32.3, "HSE06": 32.3}, {"member": "cell 4, site 104, Ga 18 (3 O)", "note": "Its form is of a sort that in HSE06 is almost never as stable as charge +1, except in Ga-rich films with no In.", "r²SCAN": 16.7, "HSE06": 17.7}, {"member": "cell 4, site 104, Ga 4 (3 O)", "note": "Its form is of a sort that in HSE06 is almost never as stable as charge +1, except in Ga-rich films with no In.", "r²SCAN": 31.6, "LAK": 32.2, "HSE06": 32.7}, {"member": "cell 4, site 160, Ga 15 (3 O)", "note": "Its form is of a sort that in HSE06 is almost never as stable as charge +1, except in Ga-rich films with no In.", "r²SCAN": 43.1, "LAK": 44.3, "HSE06": 44.7}, {"member": "cell 5, site 118, Ga 24 (3 O)", "note": "Its form leaves a lasting rearrangement of the film. Its form lies over another that a wider search found at its site. Its form is of a sort that in HSE06 is almost never as stable as charge +1, except in Ga-rich films with no In.", "r²SCAN": 42.8, "LAK": 43.6, "HSE06": 44.2}, {"member": "cell 5, site 133, Ga 24 (2 O)", "note": "Its form leaves a lasting rearrangement of the film. Its form is of a sort that in HSE06 is almost never as stable as charge +1, except in Ga-rich films with no In.", "r²SCAN": 45.6, "LAK": 46.5, "HSE06": 46.7}, {"note": "Its form leaves a lasting rearrangement of the film. Its form is of a sort that in HSE06 is almost never as stable as charge +1, except in Ga-rich films with no In. Its form relaxes to another structure in HSE06."}, {"member": "cell 5, site 164, Ga 34 (3 O)", "note": "Its form leaves a lasting rearrangement of the film. Its form is of a sort that in HSE06 is almost never as stable as charge +1, except in Ga-rich films with no In.", "r²SCAN": 27.6, "LAK": 29.2, "HSE06": 28.6}, {"member": "cell 6, site 112, Ga 1 (3 O)", "note": "Its form leaves a lasting rearrangement of the film. Its form is of a sort that in HSE06 is almost never as stable as charge +1, except in Ga-rich films with no In.", "r²SCAN": 15.5, "LAK": 16.1, "HSE06": 16.2}, {"member": "cell 6, site 79, Ga 44 (3 O)", "note": "Its form leaves a lasting rearrangement of the film. Its form is of a sort that in HSE06 is almost never as stable as charge +1, except in Ga-rich films with no In.", "r²SCAN": 30.8, "LAK": 31.8, "HSE06": 32.2}, {"member": "cell 6, site 94, Ga 23 (3 O)", "note": "Its form leaves a lasting rearrangement of the film. Its form is of a sort that in HSE06 is almost never as stable as charge +1, except in Ga-rich films with no In.", "r²SCAN": 23.2, "LAK": 23.7, "HSE06": 24.0}, {"member": "cell 6, site 94, Ga 26 (3 O)", "note": "Its form leaves a lasting rearrangement of the film. Its form is of a sort that in HSE06 is almost never as stable as charge +1, except in Ga-rich films with no In.", "r²SCAN": 15.5, "LAK": 16.2, "HSE06": 16.4}, {"member": "cell 7, site 112, Ga 8 (3 O)", "note": "Its form lies over another that a wider search found at its site. Its form is of a sort that in HSE06 is almost never as stable as charge +1, except in Ga-rich films with no In.", "r²SCAN": 28.5, "LAK": 29.8, "HSE06": 30.0}, {"member": "cell 7, site 136, Ga 12 (3 O)", "note": "Its form leaves a lasting rearrangement of the film. Its form lies over another that a wider search found at its site. Its form is of a sort that in HSE06 is almost never as stable as charge +1, except in Ga-rich films with no In.", "r²SCAN": 31.8}, {"member": "cell 7, site 136, Ga 7 (4 O)", "note": "Its form leaves a lasting rearrangement of the film. Its form lies over another that a wider search found at its site. Its form is of a sort that in HSE06 is almost never as stable as charge +1, except in Ga-rich films with no In.", "r²SCAN": 24.5, "HSE06": 25.6}, {"member": "cell 7, site 136, from a search of the whole cell, Ga 9 (3 O)", "note": "Its form leaves a lasting rearrangement of the film. Its form is of a sort that in HSE06 is almost never as stable as charge +1, except in Ga-rich films with no In.", "r²SCAN": 11.8, "LAK": 12.9, "HSE06": 12.9}, {"member": "cell 7, site 140, Ga 14 (3 O)", "note": "Its form is of a sort that in HSE06 is almost never as stable as charge +1, except in Ga-rich films with no In.", "r²SCAN": 23.7, "LAK": 25.2, "HSE06": 24.9}, {"member": "cell 7, site 88, Ga 16 (3 O)", "note": "Its form leaves a lasting rearrangement of the film. Its form is of a sort that in HSE06 is almost never as stable as charge +1, except in Ga-rich films with no In.", "r²SCAN": 29.6, "LAK": 31.0, "HSE06": 30.9}, {"member": "cell 7, site 88, Ga 34 (4 O)", "note": "Its form leaves a lasting rearrangement of the film. Its form is of a sort that in HSE06 is almost never as stable as charge +1, except in Ga-rich films with no In.", "r²SCAN": 22.8, "LAK": 24.4, "HSE06": 23.8}, {"note": "Its form leaves a lasting rearrangement of the film. Its form is of a sort that in HSE06 is almost never as stable as charge +1, except in Ga-rich films with no In."}, {"member": "cell 8, site 148, Ga 20 (3 O)", "note": "Its form leaves a lasting rearrangement of the film. Its form lies over another that a wider search found at its site. Its form is of a sort that in HSE06 is almost never as stable as charge +1, except in Ga-rich films with no In.", "r²SCAN": 16.0, "LAK": 16.8}, {"member": "cell 8, site 148, Ga 5 (3 O)", "note": "Its form leaves a lasting rearrangement of the film. Its form lies over another that a wider search found at its site. Its form is of a sort that in HSE06 is almost never as stable as charge +1, except in Ga-rich films with no In.", "r²SCAN": 29.1, "LAK": 30.6, "HSE06": 30.4}, {"member": "cell 8, site 160, Ga 14 (3 O)", "note": "Its form is of a sort that in HSE06 is almost never as stable as charge +1, except in Ga-rich films with no In.", "r²SCAN": 22.3, "LAK": 23.3, "HSE06": 23.5}]}, {"quantity": "the size of ²H's C_Q at an H on metal at charge −1, in MHz", "methods_and_checks": ["Plane-wave PAW DFT in VASP 6.6.1, with the potentials In_d, Ga_d_GW, Zn, O and H, at 450 eV, in a periodic amorphous cell of about 72 metal atoms, made self-consistent at the one k-point (¼, ¼, ¼). Each run begins with a rough one in PBEsol, which in a charged cell gives a BRMIX warning, as it starts from neutral atoms. Every run is a single point at a structure that r²SCAN relaxed in our DFT code, in a cell that a learned potential had quenched. A defect's structure is a minimum from a search about one site. It needn't be the lowest there, nor its charge the stable one. The cell has one defect for about 100 O, and a uniform background cancels any charge. Its O are matched to the perfect film's by the least movement, which also names any vacant site, and a distance from the defect is from the nearest of that site and its H. r²SCAN and LAK are meta-GGAs, and HSE06 is a screened hybrid. A quadrupole coupling, as NMR sees it, is C_Q = eQV_zz/h, where V_zz is the largest principal value in size of the electric field gradient at the nucleus, with the atoms at rest and no spin. η is that tensor's asymmetry, from 0 to 1, and near 1 the sign of C_Q means little. Q is 2.85783 for ²H, −25.58 for ¹⁷O, 772 for ¹¹⁵In, 107 for ⁷¹Ga and 122 for ⁶⁷Zn, in mb (Pyykkö, Mol. Phys. 116, 1328, 2018), the last good to 8%. The cores are frozen, so their polarisation is left out. The atoms described are any H, any hydroxyl's O, the nearest metal to any H on metal and, where electrons are trapped, the nearby metal or pair of metals whose spheres gain most s electrons in r²SCAN. Beside an H, those must also match the metals that hold the electrons in our DFT code. If that leaves no O or no metal, the most changed one is added, which is that within 4 Å whose 1s level the defect moves most, up or down. In, Ga and Zn count as bonded to O within 2.65, 2.35 and 2.5 Å, and to H within 2.45, 2.2 and 2.25, and H to O within 1.3. Against PySCF's r²SCAN with all electrons in 11 small molecules, the gradients at In, Ga and Zn were on average 10 to 12% too small with the usual potentials, and 2 to 4% with semicore ones, which free the next s and p shells. With either they were about 4% too small at O, and 3% too large at H. In four cells of amorphous InGaZnO₄, semicore potentials raised In's by 10%, Ga's by 9% and Zn's by 4%. No value here is corrected for that. In five defects' cells with the usual potentials, a cutoff of 600 eV or four k-points moved an element's in r²SCAN by under 1% on average. No larger cell was tried, and no second code has repeated a film. Against seven measured couplings of Zn, Ga and O in crystalline oxides and hydroxides, r²SCAN's median miss was 20%, which misses our bar of 15%, LAK's 20% and HSE06's 18%. r²SCAN's were 20 to 26% too small at three Ga, 43% at the one Zn, and up to 17% too large at three O. With semicore potentials, which we tried afterwards, its median miss was 18%. We found none at In or H, or in a film."], "members": [{"note": "Its form leaves a lasting rearrangement of the film. Its form is of a sort that usually isn't the lowest at this charge.", "r²SCAN": 0.087, "LAK": 0.091, "HSE06": 0.088}, {"note": "Its form is of a sort that usually isn't the lowest at this charge.", "r²SCAN": 0.076, "LAK": 0.079, "HSE06": 0.076}, {"note": "Its form leaves a lasting rearrangement of the film. Its form is of a sort that usually isn't the lowest at this charge.", "r²SCAN": 0.064, "LAK": 0.067, "HSE06": 0.066}, {"note": "Its form leaves a lasting rearrangement of the film. Its form is of a sort that usually isn't the lowest at this charge.", "r²SCAN": 0.064, "LAK": 0.067, "HSE06": 0.064}, {"note": "Its form leaves a lasting rearrangement of the film. Its form is of a sort that usually isn't the lowest at this charge.", "r²SCAN": 0.047, "LAK": 0.048, "HSE06": 0.049}, {"note": "Its form leaves a lasting rearrangement of the film. Its form is of a sort that usually isn't the lowest at this charge.", "r²SCAN": 0.054, "LAK": 0.056, "HSE06": 0.056}, {"note": "Its form is of a sort that usually isn't the lowest at this charge.", "r²SCAN": 0.085, "LAK": 0.088, "HSE06": 0.087}, {"note": "Its form leaves a lasting rearrangement of the film. Its form is of a sort that usually isn't the lowest at this charge.", "r²SCAN": 0.066, "LAK": 0.068, "HSE06": 0.067}, {"note": "Its form is of a sort that usually isn't the lowest at this charge.", "r²SCAN": 0.088, "LAK": 0.092, "HSE06": 0.089}, {"note": "Its form is of a sort that usually isn't the lowest at this charge.", "r²SCAN": 0.081, "LAK": 0.084, "HSE06": 0.081}, {"note": "Its form is of a sort that usually isn't the lowest at this charge.", "r²SCAN": 0.051, "LAK": 0.052, "HSE06": 0.052}, {"note": "Its form is of a sort that usually isn't the lowest at this charge.", "r²SCAN": 0.079, "LAK": 0.082, "HSE06": 0.083}, {"note": "Its form leaves a lasting rearrangement of the film. Its form is of a sort that usually isn't the lowest at this charge.", "r²SCAN": 0.083, "LAK": 0.086, "HSE06": 0.083}, {"note": "Its form is of a sort that usually isn't the lowest at this charge.", "r²SCAN": 0.078, "LAK": 0.082, "HSE06": 0.079}, {"note": "Its form is of a sort that usually isn't the lowest at this charge.", "r²SCAN": 0.061, "LAK": 0.063, "HSE06": 0.064}, {"note": "Its form leaves a lasting rearrangement of the film. Its form is of a sort that usually isn't the lowest at this charge.", "r²SCAN": 0.065, "LAK": 0.068, "HSE06": 0.068}, {"note": "Its form is of a sort that usually isn't the lowest at this charge.", "r²SCAN": 0.079, "LAK": 0.082, "HSE06": 0.079}, {"note": "Its form leaves a lasting rearrangement of the film. Its form is of a sort that usually isn't the lowest at this charge.", "r²SCAN": 0.07, "LAK": 0.073, "HSE06": 0.071}, {"note": "Its form leaves a lasting rearrangement of the film. Its form is of a sort that usually isn't the lowest at this charge.", "r²SCAN": 0.079, "LAK": 0.082, "HSE06": 0.079}, {"note": "Its form is of a sort that usually isn't the lowest at this charge.", "r²SCAN": 0.059, "LAK": 0.061, "HSE06": 0.061}, {"note": "Its form is of a sort that usually isn't the lowest at this charge.", "r²SCAN": 0.07, "LAK": 0.073, "HSE06": 0.072}, {"note": "Its form leaves a lasting rearrangement of the film. Its form is of a sort that usually isn't the lowest at this charge.", "r²SCAN": 0.088, "LAK": 0.091, "HSE06": 0.091}, {"note": "Its form leaves a lasting rearrangement of the film. Its form is of a sort that usually isn't the lowest at this charge.", "r²SCAN": 0.069, "LAK": 0.071, "HSE06": 0.069}, {"note": "Its form is of a sort that usually isn't the lowest at this charge.", "r²SCAN": 0.064, "LAK": 0.067, "HSE06": 0.065}, {"note": "Its form is of a sort that usually isn't the lowest at this charge.", "r²SCAN": 0.08, "LAK": 0.083, "HSE06": 0.081}, {"note": "Its form is of a sort that usually isn't the lowest at this charge.", "r²SCAN": 0.076, "LAK": 0.079, "HSE06": 0.078}, {"note": "Its form is of a sort that usually isn't the lowest at this charge.", "r²SCAN": 0.067, "LAK": 0.07, "HSE06": 0.067}, {"note": "Its form is of a sort that usually isn't the lowest at this charge.", "r²SCAN": 0.068, "LAK": 0.071, "HSE06": 0.069}, {"note": "Its form is of a sort that usually isn't the lowest at this charge.", "r²SCAN": 0.077, "LAK": 0.079, "HSE06": 0.08}, {"note": "Its form is of a sort that usually isn't the lowest at this charge.", "r²SCAN": 0.043, "LAK": 0.044, "HSE06": 0.043}, {"note": "Its form leaves a lasting rearrangement of the film. Its form is of a sort that usually isn't the lowest at this charge.", "r²SCAN": 0.064, "LAK": 0.067, "HSE06": 0.065}, {"note": "Its form leaves a lasting rearrangement of the film. Its form is of a sort that usually isn't the lowest at this charge.", "r²SCAN": 0.05, "LAK": 0.052, "HSE06": 0.053}], "agreement": {"margin": 0.002, "all methods": {"on_each_member's_sign": {"agree": 32, "disagree": 0}, "on_each_pair's_order": {"agree": 421, "disagree": 0, "too_close_to_tell": 75}}, "LAK against r²SCAN": {"on_each_member's_sign": {"agree": 32, "disagree": 0}, "on_each_pair's_order": {"agree": 438, "disagree": 0}, "mean_difference": 0.00269, "mean_absolute_difference_as_percent_of_the_mean_size": 3.9, "mean_absolute_difference_in_changes_between_members_as_percent_of_their_mean_size": 5.6}, "HSE06 against r²SCAN": {"on_each_member's_sign": {"agree": 32, "disagree": 0}, "on_each_pair's_order": {"agree": 421, "disagree": 0, "too_close_to_tell": 75}, "mean_difference": 0.00134, "mean_absolute_difference_as_percent_of_the_mean_size": 1.9, "mean_absolute_difference_in_changes_between_members_as_percent_of_their_mean_size": 9.2}}}, {"quantity": "the size of ²H's C_Q at a hydroxyl's H at charge −1 (with two electrons trapped on metals), in MHz", "methods_and_checks": ["Plane-wave PAW DFT in VASP 6.6.1, with the potentials In_d, Ga_d_GW, Zn, O and H, at 450 eV, in a periodic amorphous cell of about 72 metal atoms, made self-consistent at the one k-point (¼, ¼, ¼). Each run begins with a rough one in PBEsol, which in a charged cell gives a BRMIX warning, as it starts from neutral atoms. Every run is a single point at a structure that r²SCAN relaxed in our DFT code, in a cell that a learned potential had quenched. A defect's structure is a minimum from a search about one site. It needn't be the lowest there, nor its charge the stable one. The cell has one defect for about 100 O, and a uniform background cancels any charge. Its O are matched to the perfect film's by the least movement, which also names any vacant site, and a distance from the defect is from the nearest of that site and its H. r²SCAN and LAK are meta-GGAs, and HSE06 is a screened hybrid. A quadrupole coupling, as NMR sees it, is C_Q = eQV_zz/h, where V_zz is the largest principal value in size of the electric field gradient at the nucleus, with the atoms at rest and no spin. η is that tensor's asymmetry, from 0 to 1, and near 1 the sign of C_Q means little. Q is 2.85783 for ²H, −25.58 for ¹⁷O, 772 for ¹¹⁵In, 107 for ⁷¹Ga and 122 for ⁶⁷Zn, in mb (Pyykkö, Mol. Phys. 116, 1328, 2018), the last good to 8%. The cores are frozen, so their polarisation is left out. The atoms described are any H, any hydroxyl's O, the nearest metal to any H on metal and, where electrons are trapped, the nearby metal or pair of metals whose spheres gain most s electrons in r²SCAN. Beside an H, those must also match the metals that hold the electrons in our DFT code. If that leaves no O or no metal, the most changed one is added, which is that within 4 Å whose 1s level the defect moves most, up or down. In, Ga and Zn count as bonded to O within 2.65, 2.35 and 2.5 Å, and to H within 2.45, 2.2 and 2.25, and H to O within 1.3. Against PySCF's r²SCAN with all electrons in 11 small molecules, the gradients at In, Ga and Zn were on average 10 to 12% too small with the usual potentials, and 2 to 4% with semicore ones, which free the next s and p shells. With either they were about 4% too small at O, and 3% too large at H. In four cells of amorphous InGaZnO₄, semicore potentials raised In's by 10%, Ga's by 9% and Zn's by 4%. No value here is corrected for that. In five defects' cells with the usual potentials, a cutoff of 600 eV or four k-points moved an element's in r²SCAN by under 1% on average. No larger cell was tried, and no second code has repeated a film. Against seven measured couplings of Zn, Ga and O in crystalline oxides and hydroxides, r²SCAN's median miss was 20%, which misses our bar of 15%, LAK's 20% and HSE06's 18%. r²SCAN's were 20 to 26% too small at three Ga, 43% at the one Zn, and up to 17% too large at three O. With semicore potentials, which we tried afterwards, its median miss was 18%. We found none at In or H, or in a film."], "members": [{"note": "Its form leaves a lasting rearrangement of the film. Its form lies over another that a wider search found at its site. Its form is of a sort that in HSE06 is almost never as stable as charge +1, except in Ga-rich films with no In.", "r²SCAN": 0.296, "LAK": 0.296, "HSE06": 0.298}, {"note": "Its form leaves a lasting rearrangement of the film. Its form is of a sort that in HSE06 is almost never as stable as charge +1, except in Ga-rich films with no In.", "r²SCAN": 0.303, "LAK": 0.304, "HSE06": 0.304}, {"note": "Its form leaves a lasting rearrangement of the film. Its form is of a sort that in HSE06 is almost never as stable as charge +1, except in Ga-rich films with no In.", "r²SCAN": 0.181, "LAK": 0.178, "HSE06": 0.181}, {"note": "Its form is of a sort that in HSE06 is almost never as stable as charge +1, except in Ga-rich films with no In.", "r²SCAN": 0.274, "LAK": 0.274, "HSE06": 0.276}, {"note": "Its form leaves a lasting rearrangement of the film. Its form is of a sort that in HSE06 is almost never as stable as charge +1, except in Ga-rich films with no In.", "r²SCAN": 0.206, "LAK": 0.204, "HSE06": 0.207}, {"note": "Its form leaves a lasting rearrangement of the film. Its form is of a sort that in HSE06 is almost never as stable as charge +1, except in Ga-rich films with no In.", "HSE06": 0.237}, {"note": "Its form is of a sort that in HSE06 is almost never as stable as charge +1, except in Ga-rich films with no In.", "r²SCAN": 0.168, "LAK": 0.164, "HSE06": 0.168}, {"note": "Its form leaves a lasting rearrangement of the film. Its form lies over another that a wider search found at its site. Its form is of a sort that in HSE06 is almost never as stable as charge +1, except in Ga-rich films with no In."}, {"note": "Its form leaves a lasting rearrangement of the film. Its form is of a sort that in HSE06 is almost never as stable as charge +1, except in Ga-rich films with no In.", "r²SCAN": 0.2, "LAK": 0.198, "HSE06": 0.201}, {"note": "Its form is of a sort that in HSE06 is almost never as stable as charge +1, except in Ga-rich films with no In.", "r²SCAN": 0.28, "LAK": 0.28, "HSE06": 0.281}, {"note": "Its form is of a sort that in HSE06 is almost never as stable as charge +1, except in Ga-rich films with no In.", "r²SCAN": 0.219, "LAK": 0.217, "HSE06": 0.22}, {"note": "Its form is of a sort that in HSE06 is almost never as stable as charge +1, except in Ga-rich films with no In.", "r²SCAN": 0.209, "LAK": 0.206, "HSE06": 0.21}, {"note": "Its form leaves a lasting rearrangement of the film. Its form is of a sort that in HSE06 is almost never as stable as charge +1, except in Ga-rich films with no In.", "r²SCAN": 0.203, "LAK": 0.201, "HSE06": 0.203}, {"note": "Its form is of a sort that in HSE06 is almost never as stable as charge +1, except in Ga-rich films with no In.", "r²SCAN": 0.299, "LAK": 0.299, "HSE06": 0.301}, {"note": "Its form is of a sort that in HSE06 is almost never as stable as charge +1, except in Ga-rich films with no In.", "r²SCAN": 0.176, "LAK": 0.174, "HSE06": 0.176}, {"note": "Its form is shallow in r²SCAN, and may ionise in a larger cell. Its form is of a sort that in HSE06 is almost never as stable as charge +1, except in Ga-rich films with no In."}, {"note": "Its form leaves a lasting rearrangement of the film. Its form lies over another that a wider search found at its site. Its form is of a sort that in HSE06 is almost never as stable as charge +1, except in Ga-rich films with no In.", "r²SCAN": 0.227, "LAK": 0.225, "HSE06": 0.228}, {"note": "Its form leaves a lasting rearrangement of the film. Its form is of a sort that in HSE06 is almost never as stable as charge +1, except in Ga-rich films with no In.", "r²SCAN": 0.189, "LAK": 0.187, "HSE06": 0.19}, {"note": "Its form leaves a lasting rearrangement of the film. Its form is of a sort that in HSE06 is almost never as stable as charge +1, except in Ga-rich films with no In.", "r²SCAN": 0.287, "LAK": 0.287, "HSE06": 0.29}, {"note": "Its form leaves a lasting rearrangement of the film. Its form is of a sort that in HSE06 is almost never as stable as charge +1, except in Ga-rich films with no In. Its form relaxes to another structure in HSE06."}, {"note": "Its form leaves a lasting rearrangement of the film. Its form is of a sort that in HSE06 is almost never as stable as charge +1, except in Ga-rich films with no In.", "r²SCAN": 0.299, "LAK": 0.299, "HSE06": 0.301}, {"note": "Its form is shallow in r²SCAN, and may ionise in a larger cell. Its form is of a sort that in HSE06 is almost never as stable as charge +1, except in Ga-rich films with no In."}, {"note": "Its form leaves a lasting rearrangement of the film. Its form is of a sort that in HSE06 is almost never as stable as charge +1, except in Ga-rich films with no In.", "r²SCAN": 0.207, "LAK": 0.205, "HSE06": 0.207}, {"note": "Its form leaves a lasting rearrangement of the film. Its form is of a sort that in HSE06 is almost never as stable as charge +1, except in Ga-rich films with no In.", "r²SCAN": 0.259, "LAK": 0.259, "HSE06": 0.26}, {"note": "Its form leaves a lasting rearrangement of the film. Its form is of a sort that in HSE06 is almost never as stable as charge +1, except in Ga-rich films with no In.", "r²SCAN": 0.295, "LAK": 0.295, "HSE06": 0.297}, {"note": "Its form lies over another that a wider search found at its site. Its form is of a sort that in HSE06 is almost never as stable as charge +1, except in Ga-rich films with no In.", "r²SCAN": 0.254, "LAK": 0.253}, {"note": "Its form leaves a lasting rearrangement of the film. Its form lies over another that a wider search found at its site. Its form is of a sort that in HSE06 is almost never as stable as charge +1, except in Ga-rich films with no In.", "r²SCAN": 0.225, "LAK": 0.223, "HSE06": 0.226}, {"note": "Its form leaves a lasting rearrangement of the film. Its form is of a sort that in HSE06 is almost never as stable as charge +1, except in Ga-rich films with no In.", "r²SCAN": 0.17, "LAK": 0.167, "HSE06": 0.171}, {"note": "Its form is of a sort that in HSE06 is almost never as stable as charge +1, except in Ga-rich films with no In.", "r²SCAN": 0.297, "LAK": 0.297, "HSE06": 0.298}, {"note": "Its form leaves a lasting rearrangement of the film. Its form is of a sort that in HSE06 is almost never as stable as charge +1, except in Ga-rich films with no In.", "r²SCAN": 0.267, "LAK": 0.267}, {"note": "Its form leaves a lasting rearrangement of the film. Its form is of a sort that in HSE06 is almost never as stable as charge +1, except in Ga-rich films with no In."}, {"note": "Its form leaves a lasting rearrangement of the film. Its form lies over another that a wider search found at its site. Its form is of a sort that in HSE06 is almost never as stable as charge +1, except in Ga-rich films with no In."}, {"note": "Its form is of a sort that in HSE06 is almost never as stable as charge +1, except in Ga-rich films with no In.", "r²SCAN": 0.313, "LAK": 0.313, "HSE06": 0.314}, {"note": "Its form is of a sort that in HSE06 is almost never as stable as charge +1, except in Ga-rich films with no In.", "r²SCAN": 0.294, "LAK": 0.294, "HSE06": 0.295}]}, {"quantity": "the size of ²H's C_Q at a hydroxyl's H at charge +1, in MHz", "methods_and_checks": ["Plane-wave PAW DFT in VASP 6.6.1, with the potentials In_d, Ga_d_GW, Zn, O and H, at 450 eV, in a periodic amorphous cell of about 72 metal atoms, made self-consistent at the one k-point (¼, ¼, ¼). Each run begins with a rough one in PBEsol, which in a charged cell gives a BRMIX warning, as it starts from neutral atoms. Every run is a single point at a structure that r²SCAN relaxed in our DFT code, in a cell that a learned potential had quenched. A defect's structure is a minimum from a search about one site. It needn't be the lowest there, nor its charge the stable one. The cell has one defect for about 100 O, and a uniform background cancels any charge. Its O are matched to the perfect film's by the least movement, which also names any vacant site, and a distance from the defect is from the nearest of that site and its H. r²SCAN and LAK are meta-GGAs, and HSE06 is a screened hybrid. A quadrupole coupling, as NMR sees it, is C_Q = eQV_zz/h, where V_zz is the largest principal value in size of the electric field gradient at the nucleus, with the atoms at rest and no spin. η is that tensor's asymmetry, from 0 to 1, and near 1 the sign of C_Q means little. Q is 2.85783 for ²H, −25.58 for ¹⁷O, 772 for ¹¹⁵In, 107 for ⁷¹Ga and 122 for ⁶⁷Zn, in mb (Pyykkö, Mol. Phys. 116, 1328, 2018), the last good to 8%. The cores are frozen, so their polarisation is left out. The atoms described are any H, any hydroxyl's O, the nearest metal to any H on metal and, where electrons are trapped, the nearby metal or pair of metals whose spheres gain most s electrons in r²SCAN. Beside an H, those must also match the metals that hold the electrons in our DFT code. If that leaves no O or no metal, the most changed one is added, which is that within 4 Å whose 1s level the defect moves most, up or down. In, Ga and Zn count as bonded to O within 2.65, 2.35 and 2.5 Å, and to H within 2.45, 2.2 and 2.25, and H to O within 1.3. Against PySCF's r²SCAN with all electrons in 11 small molecules, the gradients at In, Ga and Zn were on average 10 to 12% too small with the usual potentials, and 2 to 4% with semicore ones, which free the next s and p shells. With either they were about 4% too small at O, and 3% too large at H. In four cells of amorphous InGaZnO₄, semicore potentials raised In's by 10%, Ga's by 9% and Zn's by 4%. No value here is corrected for that. In five defects' cells with the usual potentials, a cutoff of 600 eV or four k-points moved an element's in r²SCAN by under 1% on average. No larger cell was tried, and no second code has repeated a film. Against seven measured couplings of Zn, Ga and O in crystalline oxides and hydroxides, r²SCAN's median miss was 20%, which misses our bar of 15%, LAK's 20% and HSE06's 18%. r²SCAN's were 20 to 26% too small at three Ga, 43% at the one Zn, and up to 17% too large at three O. With semicore potentials, which we tried afterwards, its median miss was 18%. We found none at In or H, or in a film."], "members": [{"r²SCAN": 0.186, "LAK": 0.183, "HSE06": 0.185}, {"r²SCAN": 0.292, "LAK": 0.293, "HSE06": 0.295}, {"r²SCAN": 0.233, "LAK": 0.232, "HSE06": 0.234}, {"note": "Its form leaves a lasting rearrangement of the film.", "r²SCAN": 0.167, "LAK": 0.164, "HSE06": 0.167}, {"r²SCAN": 0.159, "LAK": 0.155, "HSE06": 0.159}, {"r²SCAN": 0.108, "LAK": 0.102, "HSE06": 0.107}, {"r²SCAN": 0.193, "LAK": 0.191, "HSE06": 0.194}, {"note": "Its form leaves a lasting rearrangement of the film.", "r²SCAN": 0.241, "LAK": 0.241, "HSE06": 0.242}, {"note": "Its form leaves a lasting rearrangement of the film.", "r²SCAN": 0.217, "HSE06": 0.218}, {"r²SCAN": 0.209, "LAK": 0.208, "HSE06": 0.21}, {"note": "Its form leaves a lasting rearrangement of the film.", "r²SCAN": 0.209, "LAK": 0.208, "HSE06": 0.21}, {"r²SCAN": 0.273, "LAK": 0.273, "HSE06": 0.275}, {"r²SCAN": 0.243, "LAK": 0.242, "HSE06": 0.244}, {"r²SCAN": 0.162, "LAK": 0.159, "HSE06": 0.162}, {"r²SCAN": 0.106, "LAK": 0.102, "HSE06": 0.105}, {"note": "Its form leaves a lasting rearrangement of the film.", "r²SCAN": 0.208, "LAK": 0.206, "HSE06": 0.208}, {"note": "Its form leaves a lasting rearrangement of the film.", "r²SCAN": 0.229, "LAK": 0.228, "HSE06": 0.23}, {"note": "Its form lies over another that a wider search found at its site.", "r²SCAN": 0.276, "LAK": 0.276, "HSE06": 0.278}, {"note": "Its form leaves a lasting rearrangement of the film."}, {"r²SCAN": 0.249, "LAK": 0.249, "HSE06": 0.251}, {"note": "Its form leaves a lasting rearrangement of the film.", "r²SCAN": 0.262, "LAK": 0.262, "HSE06": 0.264}, {"r²SCAN": 0.274, "LAK": 0.274, "HSE06": 0.275}, {"r²SCAN": 0.193, "LAK": 0.191, "HSE06": 0.193}, {"r²SCAN": 0.264, "LAK": 0.264, "HSE06": 0.265}, {"r²SCAN": 0.187, "LAK": 0.184, "HSE06": 0.187}, {"note": "Its form leaves a lasting rearrangement of the film.", "HSE06": 0.257}, {"note": "Its form leaves a lasting rearrangement of the film.", "HSE06": 0.273}, {"note": "Its form leaves a lasting rearrangement of the film.", "r²SCAN": 0.262, "LAK": 0.262, "HSE06": 0.264}, {"note": "Its form leaves a lasting rearrangement of the film.", "r²SCAN": 0.223, "LAK": 0.222, "HSE06": 0.223}, {"r²SCAN": 0.219, "LAK": 0.217, "HSE06": 0.22}, {"note": "Its form leaves a lasting rearrangement of the film.", "r²SCAN": 0.281, "LAK": 0.281, "HSE06": 0.283}]}, {"quantity": "the size of ¹⁷O's C_Q at a hydroxyl's O at charge +1, in MHz", "methods_and_checks": ["Plane-wave PAW DFT in VASP 6.6.1, with the potentials In_d, Ga_d_GW, Zn, O and H, at 450 eV, in a periodic amorphous cell of about 72 metal atoms, made self-consistent at the one k-point (¼, ¼, ¼). Each run begins with a rough one in PBEsol, which in a charged cell gives a BRMIX warning, as it starts from neutral atoms. Every run is a single point at a structure that r²SCAN relaxed in our DFT code, in a cell that a learned potential had quenched. A defect's structure is a minimum from a search about one site. It needn't be the lowest there, nor its charge the stable one. The cell has one defect for about 100 O, and a uniform background cancels any charge. Its O are matched to the perfect film's by the least movement, which also names any vacant site, and a distance from the defect is from the nearest of that site and its H. r²SCAN and LAK are meta-GGAs, and HSE06 is a screened hybrid. A quadrupole coupling, as NMR sees it, is C_Q = eQV_zz/h, where V_zz is the largest principal value in size of the electric field gradient at the nucleus, with the atoms at rest and no spin. η is that tensor's asymmetry, from 0 to 1, and near 1 the sign of C_Q means little. Q is 2.85783 for ²H, −25.58 for ¹⁷O, 772 for ¹¹⁵In, 107 for ⁷¹Ga and 122 for ⁶⁷Zn, in mb (Pyykkö, Mol. Phys. 116, 1328, 2018), the last good to 8%. The cores are frozen, so their polarisation is left out. The atoms described are any H, any hydroxyl's O, the nearest metal to any H on metal and, where electrons are trapped, the nearby metal or pair of metals whose spheres gain most s electrons in r²SCAN. Beside an H, those must also match the metals that hold the electrons in our DFT code. If that leaves no O or no metal, the most changed one is added, which is that within 4 Å whose 1s level the defect moves most, up or down. In, Ga and Zn count as bonded to O within 2.65, 2.35 and 2.5 Å, and to H within 2.45, 2.2 and 2.25, and H to O within 1.3. Against PySCF's r²SCAN with all electrons in 11 small molecules, the gradients at In, Ga and Zn were on average 10 to 12% too small with the usual potentials, and 2 to 4% with semicore ones, which free the next s and p shells. With either they were about 4% too small at O, and 3% too large at H. In four cells of amorphous InGaZnO₄, semicore potentials raised In's by 10%, Ga's by 9% and Zn's by 4%. No value here is corrected for that. In five defects' cells with the usual potentials, a cutoff of 600 eV or four k-points moved an element's in r²SCAN by under 1% on average. No larger cell was tried, and no second code has repeated a film. Against seven measured couplings of Zn, Ga and O in crystalline oxides and hydroxides, r²SCAN's median miss was 20%, which misses our bar of 15%, LAK's 20% and HSE06's 18%. r²SCAN's were 20 to 26% too small at three Ga, 43% at the one Zn, and up to 17% too large at three O. With semicore potentials, which we tried afterwards, its median miss was 18%. We found none at In or H, or in a film."], "members": [{"member": "cell 1, site 101, O 119 (GaZn)", "r²SCAN": 5.94, "LAK": 5.76, "HSE06": 6.05}, {"r²SCAN": 6.02, "LAK": 6.33, "HSE06": 6.04}, {"member": "cell 1, site 127, O 125 (GaZn2)", "r²SCAN": 5.15, "LAK": 5.4, "HSE06": 5.2}, {"note": "Its form leaves a lasting rearrangement of the film.", "r²SCAN": 6.38, "LAK": 6.1, "HSE06": 6.57}, {"member": "cell 2, site 126, O 101 (Zn3)", "r²SCAN": 3.34, "LAK": 3.66, "HSE06": 3.39}, {"r²SCAN": 6.38, "LAK": 6.13, "HSE06": 6.58}, {"r²SCAN": 4.22, "LAK": 4.52, "HSE06": 4.25}, {"member": "cell 2, site 87, O 87 (Ga2)", "note": "Its form leaves a lasting rearrangement of the film.", "r²SCAN": 5.88, "LAK": 5.76, "HSE06": 5.98}, {"member": "cell 3, site 101, O 79 (Ga2)", "note": "Its form leaves a lasting rearrangement of the film.", "LAK": 6.3, "HSE06": 6.47}, {"member": "cell 3, site 103, O 88 (Ga2)", "r²SCAN": 7.75, "LAK": 7.48, "HSE06": 7.9}, {"member": "cell 3, site 167, O 155 (GaZn)", "note": "Its form leaves a lasting rearrangement of the film.", "r²SCAN": 6.31, "LAK": 6.07, "HSE06": 6.47}, {"member": "cell 3, site 93, O 105 (GaZn2)", "r²SCAN": 5.17, "LAK": 5.54, "HSE06": 5.2}, {"member": "cell 4, site 103, O 135 (Ga2)", "r²SCAN": 7.24, "LAK": 7.04, "HSE06": 7.4}, {"member": "cell 4, site 104, O 104 (Ga2)", "r²SCAN": 6.7, "LAK": 6.39, "HSE06": 6.9}, {"r²SCAN": 5.05, "LAK": 4.95, "HSE06": 5.13}, {"note": "Its form leaves a lasting rearrangement of the film.", "r²SCAN": 5.72, "LAK": 5.51, "HSE06": 5.87}, {"member": "cell 5, site 118, O 75 (GaZn)", "note": "Its form leaves a lasting rearrangement of the film.", "r²SCAN": 5.59, "LAK": 5.78, "HSE06": 5.65}, {"member": "cell 5, site 133, O 80 (GaZn2)", "note": "Its form lies over another that a wider search found at its site.", "r²SCAN": 5.13, "LAK": 5.47, "HSE06": 5.15}, {"member": "cell 5, site 164, O 125 (Ga2)", "note": "Its form leaves a lasting rearrangement of the film.", "r²SCAN": 7.4, "LAK": 7.22, "HSE06": 7.53}, {"r²SCAN": 5.81, "LAK": 5.99, "HSE06": 5.89}, {"member": "cell 6, site 112, O 166 (GaZn)", "note": "Its form leaves a lasting rearrangement of the film.", "r²SCAN": 5.95, "HSE06": 6.13}, {"member": "cell 6, site 79, O 121 (GaZn2)", "r²SCAN": 5.38, "LAK": 5.59, "HSE06": 5.43}, {"member": "cell 6, site 94, O 124 (Ga2)", "r²SCAN": 6.47, "LAK": 6.29, "HSE06": 6.63}, {"member": "cell 7, site 112, O 167 (GaZn2)", "r²SCAN": 6.17, "LAK": 6.44, "HSE06": 6.18}, {"member": "cell 7, site 136, O 124 (GaZn2)", "r²SCAN": 4.49, "LAK": 4.57, "HSE06": 4.53}, {"member": "cell 7, site 140, O 105 (Ga2)", "note": "Its form leaves a lasting rearrangement of the film.", "r²SCAN": 6.23, "LAK": 6.15, "HSE06": 6.33}, {"member": "cell 7, site 88, O 95 (GaZn)", "note": "Its form leaves a lasting rearrangement of the film.", "r²SCAN": 7.31, "LAK": 7.02, "HSE06": 7.42}, {"note": "Its form leaves a lasting rearrangement of the film.", "r²SCAN": 7.26, "LAK": 6.95, "HSE06": 7.42}, {"member": "cell 8, site 148, O 124 (GaZn)", "note": "Its form leaves a lasting rearrangement of the film.", "r²SCAN": 6.65, "LAK": 6.36, "HSE06": 6.82}, {"member": "cell 8, site 160, O 101 (Ga2)", "r²SCAN": 6.23, "LAK": 6.04, "HSE06": 6.39}, {"member": "cell 8, site 77, O 93 (GaZn)", "note": "Its form leaves a lasting rearrangement of the film.", "r²SCAN": 7.21, "LAK": 7.03, "HSE06": 7.34}]}, {"quantity": "the size of ¹⁷O's C_Q at a hydroxyl's O at charge −1 (with two electrons trapped on metals), in MHz", "methods_and_checks": ["Plane-wave PAW DFT in VASP 6.6.1, with the potentials In_d, Ga_d_GW, Zn, O and H, at 450 eV, in a periodic amorphous cell of about 72 metal atoms, made self-consistent at the one k-point (¼, ¼, ¼). Each run begins with a rough one in PBEsol, which in a charged cell gives a BRMIX warning, as it starts from neutral atoms. Every run is a single point at a structure that r²SCAN relaxed in our DFT code, in a cell that a learned potential had quenched. A defect's structure is a minimum from a search about one site. It needn't be the lowest there, nor its charge the stable one. The cell has one defect for about 100 O, and a uniform background cancels any charge. Its O are matched to the perfect film's by the least movement, which also names any vacant site, and a distance from the defect is from the nearest of that site and its H. r²SCAN and LAK are meta-GGAs, and HSE06 is a screened hybrid. A quadrupole coupling, as NMR sees it, is C_Q = eQV_zz/h, where V_zz is the largest principal value in size of the electric field gradient at the nucleus, with the atoms at rest and no spin. η is that tensor's asymmetry, from 0 to 1, and near 1 the sign of C_Q means little. Q is 2.85783 for ²H, −25.58 for ¹⁷O, 772 for ¹¹⁵In, 107 for ⁷¹Ga and 122 for ⁶⁷Zn, in mb (Pyykkö, Mol. Phys. 116, 1328, 2018), the last good to 8%. The cores are frozen, so their polarisation is left out. The atoms described are any H, any hydroxyl's O, the nearest metal to any H on metal and, where electrons are trapped, the nearby metal or pair of metals whose spheres gain most s electrons in r²SCAN. Beside an H, those must also match the metals that hold the electrons in our DFT code. If that leaves no O or no metal, the most changed one is added, which is that within 4 Å whose 1s level the defect moves most, up or down. In, Ga and Zn count as bonded to O within 2.65, 2.35 and 2.5 Å, and to H within 2.45, 2.2 and 2.25, and H to O within 1.3. Against PySCF's r²SCAN with all electrons in 11 small molecules, the gradients at In, Ga and Zn were on average 10 to 12% too small with the usual potentials, and 2 to 4% with semicore ones, which free the next s and p shells. With either they were about 4% too small at O, and 3% too large at H. In four cells of amorphous InGaZnO₄, semicore potentials raised In's by 10%, Ga's by 9% and Zn's by 4%. No value here is corrected for that. In five defects' cells with the usual potentials, a cutoff of 600 eV or four k-points moved an element's in r²SCAN by under 1% on average. No larger cell was tried, and no second code has repeated a film. Against seven measured couplings of Zn, Ga and O in crystalline oxides and hydroxides, r²SCAN's median miss was 20%, which misses our bar of 15%, LAK's 20% and HSE06's 18%. r²SCAN's were 20 to 26% too small at three Ga, 43% at the one Zn, and up to 17% too large at three O. With semicore potentials, which we tried afterwards, its median miss was 18%. We found none at In or H, or in a film."], "members": [{"member": "cell 1, site 101, O 132 (Ga2)", "note": "Its form leaves a lasting rearrangement of the film. Its form lies over another that a wider search found at its site. Its form is of a sort that in HSE06 is almost never as stable as charge +1, except in Ga-rich films with no In.", "r²SCAN": 6.35, "LAK": 6.59}, {"member": "cell 1, site 114, O 89 (Ga2)", "note": "Its form leaves a lasting rearrangement of the film. Its form is of a sort that in HSE06 is almost never as stable as charge +1, except in Ga-rich films with no In.", "r²SCAN": 6.78, "LAK": 6.86, "HSE06": 6.83}, {"member": "cell 1, site 127, O 125 (GaZn2)", "note": "Its form leaves a lasting rearrangement of the film. Its form is of a sort that in HSE06 is almost never as stable as charge +1, except in Ga-rich films with no In.", "r²SCAN": 4.08, "LAK": 4.34, "HSE06": 4.12}, {"member": "cell 1, site 96, O 129 (GaZn)", "note": "Its form is of a sort that in HSE06 is almost never as stable as charge +1, except in Ga-rich films with no In.", "r²SCAN": 6.08, "LAK": 6.26, "HSE06": 6.15}, {"member": "cell 2, site 126, O 101 (Zn3)", "note": "Its form leaves a lasting rearrangement of the film. Its form is of a sort that in HSE06 is almost never as stable as charge +1, except in Ga-rich films with no In.", "r²SCAN": 4.23, "LAK": 4.48, "HSE06": 4.33}, {"note": "Its form leaves a lasting rearrangement of the film. Its form is of a sort that in HSE06 is almost never as stable as charge +1, except in Ga-rich films with no In.", "r²SCAN": 6.9, "LAK": 6.57, "HSE06": 7.11}, {"member": "cell 2, site 156, O 96 (Ga3)", "note": "Its form is of a sort that in HSE06 is almost never as stable as charge +1, except in Ga-rich films with no In.", "r²SCAN": 2.8, "LAK": 3.19, "HSE06": 2.81}, {"member": "cell 2, site 87, O 94 (Zn3)", "note": "Its form leaves a lasting rearrangement of the film. Its form lies over another that a wider search found at its site. Its form is of a sort that in HSE06 is almost never as stable as charge +1, except in Ga-rich films with no In.", "HSE06": 6.0}, {"member": "cell 3, site 101, O 132 (Ga2)", "note": "Its form leaves a lasting rearrangement of the film. Its form is of a sort that in HSE06 is almost never as stable as charge +1, except in Ga-rich films with no In.", "r²SCAN": 5.94}, {"member": "cell 3, site 103, O 163 (Ga2)", "note": "Its form is of a sort that in HSE06 is almost never as stable as charge +1, except in Ga-rich films with no In.", "r²SCAN": 6.49, "LAK": 6.71, "HSE06": 6.51}, {"member": "cell 3, site 167, O 155 (GaZn)", "note": "Its form is of a sort that in HSE06 is almost never as stable as charge +1, except in Ga-rich films with no In.", "r²SCAN": 5.92, "LAK": 5.87, "HSE06": 6.04}, {"member": "cell 3, site 93, O 118 (GaZn2)", "note": "Its form is of a sort that in HSE06 is almost never as stable as charge +1, except in Ga-rich films with no In.", "r²SCAN": 4.09, "LAK": 4.33, "HSE06": 4.16}, {"member": "cell 4, site 103, O 135 (Ga2)", "note": "Its form leaves a lasting rearrangement of the film. Its form is of a sort that in HSE06 is almost never as stable as charge +1, except in Ga-rich films with no In.", "LAK": 5.88, "HSE06": 6.08}, {"member": "cell 4, site 104, O 98 (GaZn)", "note": "Its form is of a sort that in HSE06 is almost never as stable as charge +1, except in Ga-rich films with no In.", "r²SCAN": 6.71, "LAK": 6.91, "HSE06": 6.8}, {"member": "cell 4, site 160, O 127 (Ga2Zn)", "note": "Its form is of a sort that in HSE06 is almost never as stable as charge +1, except in Ga-rich films with no In.", "r²SCAN": 4.02, "LAK": 4.05, "HSE06": 4.11}, {"note": "Its form is shallow in r²SCAN, and may ionise in a larger cell. Its form is of a sort that in HSE06 is almost never as stable as charge +1, except in Ga-rich films with no In."}, {"member": "cell 5, site 118, O 119 (GaZn2)", "note": "Its form leaves a lasting rearrangement of the film. Its form lies over another that a wider search found at its site. Its form is of a sort that in HSE06 is almost never as stable as charge +1, except in Ga-rich films with no In.", "r²SCAN": 5.4, "LAK": 5.66, "HSE06": 5.48}, {"member": "cell 5, site 118, from a search of the whole cell, O 119 (GaZn2)", "note": "Its form leaves a lasting rearrangement of the film. Its form is of a sort that in HSE06 is almost never as stable as charge +1, except in Ga-rich films with no In.", "r²SCAN": 4.46, "LAK": 4.69, "HSE06": 4.57}, {"member": "cell 5, site 133, O 80 (GaZn2)", "note": "Its form leaves a lasting rearrangement of the film. Its form is of a sort that in HSE06 is almost never as stable as charge +1, except in Ga-rich films with no In.", "r²SCAN": 5.58, "HSE06": 5.58}, {"note": "Its form leaves a lasting rearrangement of the film. Its form is of a sort that in HSE06 is almost never as stable as charge +1, except in Ga-rich films with no In. Its form relaxes to another structure in HSE06."}, {"member": "cell 5, site 164, O 104 (GaZn2)", "note": "Its form leaves a lasting rearrangement of the film. Its form is of a sort that in HSE06 is almost never as stable as charge +1, except in Ga-rich films with no In.", "r²SCAN": 6.98, "LAK": 7.32, "HSE06": 6.97}, {"note": "Its form is shallow in r²SCAN, and may ionise in a larger cell. Its form is of a sort that in HSE06 is almost never as stable as charge +1, except in Ga-rich films with no In."}, {"member": "cell 6, site 112, O 115 (GaZn2)", "note": "Its form leaves a lasting rearrangement of the film. Its form is of a sort that in HSE06 is almost never as stable as charge +1, except in Ga-rich films with no In.", "r²SCAN": 5.9, "LAK": 5.81, "HSE06": 6.03}, {"member": "cell 6, site 79, O 95 (Ga2Zn)", "note": "Its form leaves a lasting rearrangement of the film. Its form is of a sort that in HSE06 is almost never as stable as charge +1, except in Ga-rich films with no In.", "r²SCAN": 5.75, "HSE06": 5.79}, {"member": "cell 6, site 94, O 146 (Ga2)", "note": "Its form leaves a lasting rearrangement of the film. Its form is of a sort that in HSE06 is almost never as stable as charge +1, except in Ga-rich films with no In.", "r²SCAN": 7.09, "LAK": 7.34}, {"member": "cell 7, site 112, O 107 (Ga2)", "note": "Its form lies over another that a wider search found at its site. Its form is of a sort that in HSE06 is almost never as stable as charge +1, except in Ga-rich films with no In.", "r²SCAN": 7.59, "LAK": 7.4, "HSE06": 7.72}, {"member": "cell 7, site 136, O 124 (GaZn2)", "note": "Its form leaves a lasting rearrangement of the film. Its form lies over another that a wider search found at its site. Its form is of a sort that in HSE06 is almost never as stable as charge +1, except in Ga-rich films with no In.", "r²SCAN": 4.81, "LAK": 5.09, "HSE06": 4.87}, {"member": "cell 7, site 136, from a search of the whole cell, O 124 (GaZn2)", "note": "Its form leaves a lasting rearrangement of the film. Its form is of a sort that in HSE06 is almost never as stable as charge +1, except in Ga-rich films with no In.", "r²SCAN": 3.61, "LAK": 3.83, "HSE06": 3.68}, {"member": "cell 7, site 140, O 142 (GaZn)", "note": "Its form is of a sort that in HSE06 is almost never as stable as charge +1, except in Ga-rich films with no In.", "r²SCAN": 6.82, "LAK": 7.06, "HSE06": 6.87}, {"member": "cell 7, site 88, O 160 (Ga2)", "note": "Its form leaves a lasting rearrangement of the film. Its form is of a sort that in HSE06 is almost never as stable as charge +1, except in Ga-rich films with no In.", "r²SCAN": 5.67, "LAK": 5.93, "HSE06": 5.72}, {"note": "Its form leaves a lasting rearrangement of the film. Its form is of a sort that in HSE06 is almost never as stable as charge +1, except in Ga-rich films with no In."}, {"member": "cell 8, site 148, O 81 (GaZn2)", "note": "Its form leaves a lasting rearrangement of the film. Its form lies over another that a wider search found at its site. Its form is of a sort that in HSE06 is almost never as stable as charge +1, except in Ga-rich films with no In.", "r²SCAN": 6.56, "LAK": 6.76, "HSE06": 6.62}, {"member": "cell 8, site 160, O 125 (Ga)", "note": "Its form is of a sort that in HSE06 is almost never as stable as charge +1, except in Ga-rich films with no In.", "r²SCAN": 7.56, "LAK": 7.82, "HSE06": 7.56}, {"member": "cell 8, site 77, O 125 (GaZn)", "note": "Its form is of a sort that in HSE06 is almost never as stable as charge +1, except in Ga-rich films with no In.", "r²SCAN": 6.94, "LAK": 7.1, "HSE06": 6.99}]}, {"quantity": "the size of ¹⁷O's C_Q at the most changed O within 4 Å at charge −1, in MHz", "methods_and_checks": ["Plane-wave PAW DFT in VASP 6.6.1, with the potentials In_d, Ga_d_GW, Zn, O and H, at 450 eV, in a periodic amorphous cell of about 72 metal atoms, made self-consistent at the one k-point (¼, ¼, ¼). Each run begins with a rough one in PBEsol, which in a charged cell gives a BRMIX warning, as it starts from neutral atoms. Every run is a single point at a structure that r²SCAN relaxed in our DFT code, in a cell that a learned potential had quenched. A defect's structure is a minimum from a search about one site. It needn't be the lowest there, nor its charge the stable one. The cell has one defect for about 100 O, and a uniform background cancels any charge. Its O are matched to the perfect film's by the least movement, which also names any vacant site, and a distance from the defect is from the nearest of that site and its H. r²SCAN and LAK are meta-GGAs, and HSE06 is a screened hybrid. A quadrupole coupling, as NMR sees it, is C_Q = eQV_zz/h, where V_zz is the largest principal value in size of the electric field gradient at the nucleus, with the atoms at rest and no spin. η is that tensor's asymmetry, from 0 to 1, and near 1 the sign of C_Q means little. Q is 2.85783 for ²H, −25.58 for ¹⁷O, 772 for ¹¹⁵In, 107 for ⁷¹Ga and 122 for ⁶⁷Zn, in mb (Pyykkö, Mol. Phys. 116, 1328, 2018), the last good to 8%. The cores are frozen, so their polarisation is left out. The atoms described are any H, any hydroxyl's O, the nearest metal to any H on metal and, where electrons are trapped, the nearby metal or pair of metals whose spheres gain most s electrons in r²SCAN. Beside an H, those must also match the metals that hold the electrons in our DFT code. If that leaves no O or no metal, the most changed one is added, which is that within 4 Å whose 1s level the defect moves most, up or down. In, Ga and Zn count as bonded to O within 2.65, 2.35 and 2.5 Å, and to H within 2.45, 2.2 and 2.25, and H to O within 1.3. Against PySCF's r²SCAN with all electrons in 11 small molecules, the gradients at In, Ga and Zn were on average 10 to 12% too small with the usual potentials, and 2 to 4% with semicore ones, which free the next s and p shells. With either they were about 4% too small at O, and 3% too large at H. In four cells of amorphous InGaZnO₄, semicore potentials raised In's by 10%, Ga's by 9% and Zn's by 4%. No value here is corrected for that. In five defects' cells with the usual potentials, a cutoff of 600 eV or four k-points moved an element's in r²SCAN by under 1% on average. No larger cell was tried, and no second code has repeated a film. Against seven measured couplings of Zn, Ga and O in crystalline oxides and hydroxides, r²SCAN's median miss was 20%, which misses our bar of 15%, LAK's 20% and HSE06's 18%. r²SCAN's were 20 to 26% too small at three Ga, 43% at the one Zn, and up to 17% too large at three O. With semicore potentials, which we tried afterwards, its median miss was 18%. We found none at In or H, or in a film."], "members": [{"note": "Its form leaves a lasting rearrangement of the film. Its form is of a sort that usually isn't the lowest at this charge.", "r²SCAN": 5.22, "LAK": 4.93, "HSE06": 5.38}, {"member": "cell 1, site 114, O 148 (Ga2Zn)", "note": "Its form is of a sort that usually isn't the lowest at this charge.", "r²SCAN": 5.81, "LAK": 5.39, "HSE06": 6.0}, {"member": "cell 1, site 127, O 86 (Ga3)", "note": "Its form leaves a lasting rearrangement of the film. Its form is of a sort that usually isn't the lowest at this charge.", "r²SCAN": 4.71, "LAK": 4.33, "HSE06": 4.95}, {"member": "cell 1, site 96, O 93 (Ga2Zn)", "note": "Its form leaves a lasting rearrangement of the film. Its form is of a sort that usually isn't the lowest at this charge.", "r²SCAN": 4.26, "LAK": 3.84, "HSE06": 4.46}, {"member": "cell 2, site 126, O 101 (Zn4)", "note": "Its form leaves a lasting rearrangement of the film. Its form is of a sort that usually isn't the lowest at this charge.", "r²SCAN": 3.02, "LAK": 2.85, "HSE06": 3.1}, {"note": "Its form leaves a lasting rearrangement of the film. Its form is of a sort that usually isn't the lowest at this charge.", "r²SCAN": 5.13, "LAK": 4.9, "HSE06": 5.23}, {"member": "cell 2, site 156, O 99 (Ga2Zn2)", "note": "Its form is of a sort that usually isn't the lowest at this charge.", "r²SCAN": 3.01, "LAK": 2.86, "HSE06": 3.06}, {"member": "cell 2, site 87, O 94 (GaZn2)", "note": "Its form leaves a lasting rearrangement of the film. Its form is of a sort that usually isn't the lowest at this charge.", "r²SCAN": 4.63, "LAK": 4.18, "HSE06": 4.84}, {"member": "cell 3, site 101, O 95 (Ga2Zn)", "note": "Its form is of a sort that usually isn't the lowest at this charge.", "r²SCAN": 2.74, "LAK": 2.53, "HSE06": 2.84}, {"member": "cell 3, site 103, O 96 (Ga2Zn)", "note": "Its form is of a sort that usually isn't the lowest at this charge.", "r²SCAN": 6.19, "LAK": 5.88, "HSE06": 6.42}, {"member": "cell 3, site 167, O 74 (Ga2Zn)", "note": "Its form is of a sort that usually isn't the lowest at this charge.", "r²SCAN": 5.2, "LAK": 4.87, "HSE06": 5.35}, {"member": "cell 3, site 93, O 113 (GaZn2)", "note": "Its form is of a sort that usually isn't the lowest at this charge.", "r²SCAN": 4.45, "LAK": 4.14, "HSE06": 4.62}, {"member": "cell 4, site 103, O 121 (Ga2Zn2)", "note": "Its form leaves a lasting rearrangement of the film. Its form is of a sort that usually isn't the lowest at this charge.", "r²SCAN": 2.11, "LAK": 2.03, "HSE06": 2.11}, {"member": "cell 4, site 104, O 98 (Ga2Zn)", "note": "Its form is of a sort that usually isn't the lowest at this charge.", "r²SCAN": 5.32, "LAK": 5.01, "HSE06": 5.48}, {"member": "cell 4, site 160, O 127 (Ga2Zn2)", "note": "Its form is of a sort that usually isn't the lowest at this charge.", "r²SCAN": 2.56, "LAK": 2.5, "HSE06": 2.57}, {"note": "Its form leaves a lasting rearrangement of the film. Its form is of a sort that usually isn't the lowest at this charge.", "r²SCAN": 2.43, "LAK": 2.32, "HSE06": 2.47}, {"member": "cell 5, site 118, O 74 (Ga2Zn)", "note": "Its form is of a sort that usually isn't the lowest at this charge.", "r²SCAN": 5.35, "LAK": 5.01, "HSE06": 5.52}, {"member": "cell 5, site 133, O 159 (GaZn2)", "note": "Its form leaves a lasting rearrangement of the film. Its form is of a sort that usually isn't the lowest at this charge.", "r²SCAN": 3.91, "LAK": 3.66, "HSE06": 4.03}, {"note": "Its form leaves a lasting rearrangement of the film. Its form is of a sort that usually isn't the lowest at this charge.", "r²SCAN": 2.35, "LAK": 2.23, "HSE06": 2.45}, {"member": "cell 5, site 164, O 150 (Ga2Zn)", "note": "Its form is of a sort that usually isn't the lowest at this charge.", "r²SCAN": 4.74, "LAK": 4.51, "HSE06": 4.84}, {"note": "Its form is of a sort that usually isn't the lowest at this charge.", "LAK": 5.24, "HSE06": 5.72}, {"member": "cell 6, site 112, O 156 (Ga2Zn)", "note": "Its form leaves a lasting rearrangement of the film. Its form is of a sort that usually isn't the lowest at this charge.", "r²SCAN": 4.5, "LAK": 4.2, "HSE06": 4.63}, {"member": "cell 6, site 79, O 122 (Ga2Zn)", "note": "Its form leaves a lasting rearrangement of the film. Its form is of a sort that usually isn't the lowest at this charge.", "r²SCAN": 4.97, "LAK": 4.66, "HSE06": 5.12}, {"member": "cell 6, site 94, O 118 (Ga3)", "note": "Its form is of a sort that usually isn't the lowest at this charge.", "HSE06": 6.28}, {"member": "cell 7, site 112, O 106 (Ga2Zn)", "note": "Its form is of a sort that usually isn't the lowest at this charge.", "r²SCAN": 3.38, "LAK": 3.17, "HSE06": 3.53}, {"member": "cell 7, site 136, O 76 (Ga3)", "note": "Its form is of a sort that usually isn't the lowest at this charge.", "r²SCAN": 6.29, "HSE06": 6.46}, {"member": "cell 7, site 140, O 89 (Ga3)", "note": "Its form is of a sort that usually isn't the lowest at this charge.", "r²SCAN": 3.73, "LAK": 3.45, "HSE06": 3.91}, {"member": "cell 7, site 88, O 153 (Ga3)", "note": "Its form is of a sort that usually isn't the lowest at this charge.", "r²SCAN": 4.65, "LAK": 4.36, "HSE06": 4.83}, {"note": "Its form is of a sort that usually isn't the lowest at this charge.", "r²SCAN": 5.21, "LAK": 4.92, "HSE06": 5.37}, {"member": "cell 8, site 148, O 131 (Ga2Zn)", "note": "Its form is of a sort that usually isn't the lowest at this charge.", "r²SCAN": 4.04, "LAK": 3.82, "HSE06": 4.2}, {"member": "cell 8, site 160, O 112 (Ga2Zn2)", "note": "Its form leaves a lasting rearrangement of the film. Its form is of a sort that usually isn't the lowest at this charge.", "r²SCAN": 2.71, "LAK": 2.59, "HSE06": 2.79}, {"member": "cell 8, site 77, O 77 (Ga3)", "note": "Its form leaves a lasting rearrangement of the film. Its form is of a sort that usually isn't the lowest at this charge.", "r²SCAN": 6.39, "HSE06": 6.61}]}, {"quantity": "the size of ⁶⁷Zn's C_Q at a metal with a share of the trapped electrons at charge −1 (with two electrons trapped on metals), in MHz", "methods_and_checks": ["Plane-wave PAW DFT in VASP 6.6.1, with the potentials In_d, Ga_d_GW, Zn, O and H, at 450 eV, in a periodic amorphous cell of about 72 metal atoms, made self-consistent at the one k-point (¼, ¼, ¼). Each run begins with a rough one in PBEsol, which in a charged cell gives a BRMIX warning, as it starts from neutral atoms. Every run is a single point at a structure that r²SCAN relaxed in our DFT code, in a cell that a learned potential had quenched. A defect's structure is a minimum from a search about one site. It needn't be the lowest there, nor its charge the stable one. The cell has one defect for about 100 O, and a uniform background cancels any charge. Its O are matched to the perfect film's by the least movement, which also names any vacant site, and a distance from the defect is from the nearest of that site and its H. r²SCAN and LAK are meta-GGAs, and HSE06 is a screened hybrid. A quadrupole coupling, as NMR sees it, is C_Q = eQV_zz/h, where V_zz is the largest principal value in size of the electric field gradient at the nucleus, with the atoms at rest and no spin. η is that tensor's asymmetry, from 0 to 1, and near 1 the sign of C_Q means little. Q is 2.85783 for ²H, −25.58 for ¹⁷O, 772 for ¹¹⁵In, 107 for ⁷¹Ga and 122 for ⁶⁷Zn, in mb (Pyykkö, Mol. Phys. 116, 1328, 2018), the last good to 8%. The cores are frozen, so their polarisation is left out. The atoms described are any H, any hydroxyl's O, the nearest metal to any H on metal and, where electrons are trapped, the nearby metal or pair of metals whose spheres gain most s electrons in r²SCAN. Beside an H, those must also match the metals that hold the electrons in our DFT code. If that leaves no O or no metal, the most changed one is added, which is that within 4 Å whose 1s level the defect moves most, up or down. In, Ga and Zn count as bonded to O within 2.65, 2.35 and 2.5 Å, and to H within 2.45, 2.2 and 2.25, and H to O within 1.3. Against PySCF's r²SCAN with all electrons in 11 small molecules, the gradients at In, Ga and Zn were on average 10 to 12% too small with the usual potentials, and 2 to 4% with semicore ones, which free the next s and p shells. With either they were about 4% too small at O, and 3% too large at H. In four cells of amorphous InGaZnO₄, semicore potentials raised In's by 10%, Ga's by 9% and Zn's by 4%. No value here is corrected for that. In five defects' cells with the usual potentials, a cutoff of 600 eV or four k-points moved an element's in r²SCAN by under 1% on average. No larger cell was tried, and no second code has repeated a film. Against seven measured couplings of Zn, Ga and O in crystalline oxides and hydroxides, r²SCAN's median miss was 20%, which misses our bar of 15%, LAK's 20% and HSE06's 18%. r²SCAN's were 20 to 26% too small at three Ga, 43% at the one Zn, and up to 17% too large at three O. With semicore potentials, which we tried afterwards, its median miss was 18%. We found none at In or H, or in a film."], "members": [{"member": "cell 1, site 101, Zn 48 (3 O)", "note": "Its form leaves a lasting rearrangement of the film. Its form lies over another that a wider search found at its site. Its form is of a sort that in HSE06 is almost never as stable as charge +1, except in Ga-rich films with no In.", "r²SCAN": 11.6, "LAK": 11.8, "HSE06": 12.0}, {"member": "cell 1, site 127, Zn 63 (3 O)", "note": "Its form leaves a lasting rearrangement of the film. Its form is of a sort that in HSE06 is almost never as stable as charge +1, except in Ga-rich films with no In.", "r²SCAN": 20.7, "LAK": 21.4, "HSE06": 21.9}, {"member": "cell 2, site 126, Zn 53 (2 O)", "note": "Its form leaves a lasting rearrangement of the film. Its form is of a sort that in HSE06 is almost never as stable as charge +1, except in Ga-rich films with no In.", "r²SCAN": 42.3, "LAK": 42.8, "HSE06": 42.8}, {"member": "cell 3, site 101, Zn 50 (3 O)", "note": "Its form leaves a lasting rearrangement of the film. Its form is of a sort that in HSE06 is almost never as stable as charge +1, except in Ga-rich films with no In.", "r²SCAN": 21.4, "LAK": 22.3}, {"member": "cell 3, site 103, Zn 68 (3 O)", "note": "Its form is of a sort that in HSE06 is almost never as stable as charge +1, except in Ga-rich films with no In.", "r²SCAN": 15.2, "LAK": 15.7, "HSE06": 15.9}, {"member": "cell 4, site 103, Zn 52 (3 O)", "note": "Its form leaves a lasting rearrangement of the film. Its form is of a sort that in HSE06 is almost never as stable as charge +1, except in Ga-rich films with no In.", "r²SCAN": 12.3, "LAK": 13.4, "HSE06": 13.4}, {"member": "cell 4, site 160, Zn 58 (3 O)", "note": "Its form is of a sort that in HSE06 is almost never as stable as charge +1, except in Ga-rich films with no In.", "r²SCAN": 22.1, "LAK": 22.7, "HSE06": 23.2}, {"note": "Its form is shallow in r²SCAN, and may ionise in a larger cell. Its form is of a sort that in HSE06 is almost never as stable as charge +1, except in Ga-rich films with no In."}, {"note": "Its form is shallow in r²SCAN, and may ionise in a larger cell. Its form is of a sort that in HSE06 is almost never as stable as charge +1, except in Ga-rich films with no In."}, {"member": "cell 5, site 118, Zn 53 (3 O)", "note": "Its form leaves a lasting rearrangement of the film. Its form lies over another that a wider search found at its site. Its form is of a sort that in HSE06 is almost never as stable as charge +1, except in Ga-rich films with no In.", "r²SCAN": 38.7, "LAK": 39.6, "HSE06": 40.0}, {"member": "cell 5, site 118, from a search of the whole cell, Zn 53 (3 O)", "note": "Its form leaves a lasting rearrangement of the film. Its form is of a sort that in HSE06 is almost never as stable as charge +1, except in Ga-rich films with no In.", "r²SCAN": 31.7, "LAK": 32.3, "HSE06": 32.9}, {"member": "cell 5, site 118, from a search of the whole cell, Zn 65 (2 O)", "note": "Its form leaves a lasting rearrangement of the film. Its form is of a sort that in HSE06 is almost never as stable as charge +1, except in Ga-rich films with no In.", "r²SCAN": 34.5, "LAK": 35.0, "HSE06": 35.3}, {"note": "Its form leaves a lasting rearrangement of the film. Its form is of a sort that in HSE06 is almost never as stable as charge +1, except in Ga-rich films with no In. Its form relaxes to another structure in HSE06."}, {"note": "Its form is shallow in r²SCAN, and may ionise in a larger cell. Its form is of a sort that in HSE06 is almost never as stable as charge +1, except in Ga-rich films with no In."}, {"note": "Its form is shallow in r²SCAN, and may ionise in a larger cell. Its form is of a sort that in HSE06 is almost never as stable as charge +1, except in Ga-rich films with no In."}, {"member": "cell 6, site 79, Zn 71 (3 O)", "note": "Its form leaves a lasting rearrangement of the film. Its form is of a sort that in HSE06 is almost never as stable as charge +1, except in Ga-rich films with no In.", "r²SCAN": 44.1, "LAK": 45.0, "HSE06": 45.4}, {"member": "cell 7, site 140, Zn 59 (3 O)", "note": "Its form is of a sort that in HSE06 is almost never as stable as charge +1, except in Ga-rich films with no In.", "r²SCAN": 19.5, "LAK": 20.3, "HSE06": 20.4}, {"note": "Its form leaves a lasting rearrangement of the film. Its form is of a sort that in HSE06 is almost never as stable as charge +1, except in Ga-rich films with no In."}, {"member": "cell 8, site 160, Zn 59 (3 O)", "note": "Its form is of a sort that in HSE06 is almost never as stable as charge +1, except in Ga-rich films with no In.", "r²SCAN": 18.3, "HSE06": 19.8}, {"member": "cell 8, site 77, Zn 59 (2 O)", "note": "Its form is of a sort that in HSE06 is almost never as stable as charge +1, except in Ga-rich films with no In.", "r²SCAN": 37.7, "LAK": 38.3, "HSE06": 38.2}, {"member": "cell 8, site 77, Zn 61 (3 O)", "note": "Its form is of a sort that in HSE06 is almost never as stable as charge +1, except in Ga-rich films with no In.", "r²SCAN": 13.7, "LAK": 14.2}]}, {"quantity": "the size of ⁶⁷Zn's C_Q at the most changed metal within 4 Å at charge +1, in MHz", "methods_and_checks": ["Plane-wave PAW DFT in VASP 6.6.1, with the potentials In_d, Ga_d_GW, Zn, O and H, at 450 eV, in a periodic amorphous cell of about 72 metal atoms, made self-consistent at the one k-point (¼, ¼, ¼). Each run begins with a rough one in PBEsol, which in a charged cell gives a BRMIX warning, as it starts from neutral atoms. Every run is a single point at a structure that r²SCAN relaxed in our DFT code, in a cell that a learned potential had quenched. A defect's structure is a minimum from a search about one site. It needn't be the lowest there, nor its charge the stable one. The cell has one defect for about 100 O, and a uniform background cancels any charge. Its O are matched to the perfect film's by the least movement, which also names any vacant site, and a distance from the defect is from the nearest of that site and its H. r²SCAN and LAK are meta-GGAs, and HSE06 is a screened hybrid. A quadrupole coupling, as NMR sees it, is C_Q = eQV_zz/h, where V_zz is the largest principal value in size of the electric field gradient at the nucleus, with the atoms at rest and no spin. η is that tensor's asymmetry, from 0 to 1, and near 1 the sign of C_Q means little. Q is 2.85783 for ²H, −25.58 for ¹⁷O, 772 for ¹¹⁵In, 107 for ⁷¹Ga and 122 for ⁶⁷Zn, in mb (Pyykkö, Mol. Phys. 116, 1328, 2018), the last good to 8%. The cores are frozen, so their polarisation is left out. The atoms described are any H, any hydroxyl's O, the nearest metal to any H on metal and, where electrons are trapped, the nearby metal or pair of metals whose spheres gain most s electrons in r²SCAN. Beside an H, those must also match the metals that hold the electrons in our DFT code. If that leaves no O or no metal, the most changed one is added, which is that within 4 Å whose 1s level the defect moves most, up or down. In, Ga and Zn count as bonded to O within 2.65, 2.35 and 2.5 Å, and to H within 2.45, 2.2 and 2.25, and H to O within 1.3. Against PySCF's r²SCAN with all electrons in 11 small molecules, the gradients at In, Ga and Zn were on average 10 to 12% too small with the usual potentials, and 2 to 4% with semicore ones, which free the next s and p shells. With either they were about 4% too small at O, and 3% too large at H. In four cells of amorphous InGaZnO₄, semicore potentials raised In's by 10%, Ga's by 9% and Zn's by 4%. No value here is corrected for that. In five defects' cells with the usual potentials, a cutoff of 600 eV or four k-points moved an element's in r²SCAN by under 1% on average. No larger cell was tried, and no second code has repeated a film. Against seven measured couplings of Zn, Ga and O in crystalline oxides and hydroxides, r²SCAN's median miss was 20%, which misses our bar of 15%, LAK's 20% and HSE06's 18%. r²SCAN's were 20 to 26% too small at three Ga, 43% at the one Zn, and up to 17% too large at three O. With semicore potentials, which we tried afterwards, its median miss was 18%. We found none at In or H, or in a film."], "members": [{"member": "cell 1, site 101, Zn 67 (4 O)", "r²SCAN": 21.3, "LAK": 21.5, "HSE06": 22.3}, {"member": "cell 1, site 96, Zn 62 (4 O)", "note": "Its form leaves a lasting rearrangement of the film.", "r²SCAN": 42.8, "LAK": 43.6, "HSE06": 43.7}, {"member": "cell 2, site 126, Zn 53 (4 O)", "r²SCAN": 35.2, "LAK": 35.0, "HSE06": 37.3}, {"member": "cell 2, site 87, Zn 48 (4 O)", "note": "Its form leaves a lasting rearrangement of the film.", "r²SCAN": 32.5, "LAK": 32.9, "HSE06": 32.8}, {"member": "cell 3, site 167, Zn 68 (5 O)", "note": "Its form leaves a lasting rearrangement of the film.", "r²SCAN": 21.4, "LAK": 21.9}, {"member": "cell 4, site 103, Zn 53 (4 O)", "r²SCAN": 18.0, "HSE06": 18.8}, {"member": "cell 4, site 104, Zn 61 (4 O)", "r²SCAN": 10.8, "LAK": 10.9, "HSE06": 11.0}, {"note": "Its form leaves a lasting rearrangement of the film.", "r²SCAN": 23.8, "LAK": 23.9, "HSE06": 24.4}, {"member": "cell 5, site 164, Zn 52 (4 O)", "note": "Its form leaves a lasting rearrangement of the film.", "r²SCAN": 29.2, "LAK": 29.6, "HSE06": 30.2}, {"r²SCAN": 34.8, "LAK": 35.5, "HSE06": 34.8}, {"member": "cell 6, site 79, Zn 49 (4 O)", "r²SCAN": 22.3, "LAK": 22.5, "HSE06": 23.4}, {"member": "cell 7, site 112, Zn 55 (4 O)", "r²SCAN": 29.2, "LAK": 29.9, "HSE06": 29.9}, {"member": "cell 7, site 88, Zn 71 (4 O)", "note": "Its form leaves a lasting rearrangement of the film.", "LAK": 19.1}]}, {"quantity": "the size of ⁷¹Ga's C_Q at the most changed metal within 4 Å at charge +1, in MHz", "methods_and_checks": ["Plane-wave PAW DFT in VASP 6.6.1, with the potentials In_d, Ga_d_GW, Zn, O and H, at 450 eV, in a periodic amorphous cell of about 72 metal atoms, made self-consistent at the one k-point (¼, ¼, ¼). Each run begins with a rough one in PBEsol, which in a charged cell gives a BRMIX warning, as it starts from neutral atoms. Every run is a single point at a structure that r²SCAN relaxed in our DFT code, in a cell that a learned potential had quenched. A defect's structure is a minimum from a search about one site. It needn't be the lowest there, nor its charge the stable one. The cell has one defect for about 100 O, and a uniform background cancels any charge. Its O are matched to the perfect film's by the least movement, which also names any vacant site, and a distance from the defect is from the nearest of that site and its H. r²SCAN and LAK are meta-GGAs, and HSE06 is a screened hybrid. A quadrupole coupling, as NMR sees it, is C_Q = eQV_zz/h, where V_zz is the largest principal value in size of the electric field gradient at the nucleus, with the atoms at rest and no spin. η is that tensor's asymmetry, from 0 to 1, and near 1 the sign of C_Q means little. Q is 2.85783 for ²H, −25.58 for ¹⁷O, 772 for ¹¹⁵In, 107 for ⁷¹Ga and 122 for ⁶⁷Zn, in mb (Pyykkö, Mol. Phys. 116, 1328, 2018), the last good to 8%. The cores are frozen, so their polarisation is left out. The atoms described are any H, any hydroxyl's O, the nearest metal to any H on metal and, where electrons are trapped, the nearby metal or pair of metals whose spheres gain most s electrons in r²SCAN. Beside an H, those must also match the metals that hold the electrons in our DFT code. If that leaves no O or no metal, the most changed one is added, which is that within 4 Å whose 1s level the defect moves most, up or down. In, Ga and Zn count as bonded to O within 2.65, 2.35 and 2.5 Å, and to H within 2.45, 2.2 and 2.25, and H to O within 1.3. Against PySCF's r²SCAN with all electrons in 11 small molecules, the gradients at In, Ga and Zn were on average 10 to 12% too small with the usual potentials, and 2 to 4% with semicore ones, which free the next s and p shells. With either they were about 4% too small at O, and 3% too large at H. In four cells of amorphous InGaZnO₄, semicore potentials raised In's by 10%, Ga's by 9% and Zn's by 4%. No value here is corrected for that. In five defects' cells with the usual potentials, a cutoff of 600 eV or four k-points moved an element's in r²SCAN by under 1% on average. No larger cell was tried, and no second code has repeated a film. Against seven measured couplings of Zn, Ga and O in crystalline oxides and hydroxides, r²SCAN's median miss was 20%, which misses our bar of 15%, LAK's 20% and HSE06's 18%. r²SCAN's were 20 to 26% too small at three Ga, 43% at the one Zn, and up to 17% too large at three O. With semicore potentials, which we tried afterwards, its median miss was 18%. We found none at In or H, or in a film."], "members": [{"member": "cell 1, site 114, Ga 32 (4 O)", "r²SCAN": 24.2, "LAK": 24.3, "HSE06": 25.2}, {"member": "cell 1, site 127, Ga 7 (4 O)", "r²SCAN": 19.6, "LAK": 19.7}, {"r²SCAN": 19.5, "LAK": 19.6}, {"member": "cell 2, site 156, Ga 47 (5 O)", "r²SCAN": 16.8, "HSE06": 17.4}, {"member": "cell 3, site 101, Ga 2 (4 O)", "note": "Its form leaves a lasting rearrangement of the film.", "r²SCAN": 23.9, "LAK": 23.9, "HSE06": 24.9}, {"member": "cell 3, site 103, Ga 11 (4 O)", "r²SCAN": 16.9, "LAK": 17.1, "HSE06": 17.7}, {"member": "cell 3, site 93, Ga 19 (5 O)", "r²SCAN": 10.3, "LAK": 10.4, "HSE06": 10.8}, {"member": "cell 4, site 160, Ga 26 (4 O)", "r²SCAN": 21.4, "HSE06": 22.1}, {"member": "cell 5, site 118, Ga 3 (6 O)", "note": "Its form leaves a lasting rearrangement of the film.", "r²SCAN": 28.8, "LAK": 29.3, "HSE06": 29.5}, {"member": "cell 5, site 133, Ga 40 (5 O)", "note": "Its form lies over another that a wider search found at its site.", "r²SCAN": 32.5, "LAK": 32.8, "HSE06": 33.6}, {"member": "cell 6, site 112, Ga 15 (4 O)", "note": "Its form leaves a lasting rearrangement of the film.", "r²SCAN": 12.3, "LAK": 12.2, "HSE06": 12.7}, {"member": "cell 6, site 94, Ga 5 (4 O)", "r²SCAN": 21.0, "LAK": 20.9}, {"member": "cell 7, site 136, Ga 12 (4 O)", "r²SCAN": 15.8, "LAK": 16.0, "HSE06": 16.6}, {"member": "cell 7, site 140, Ga 40 (4 O)", "note": "Its form leaves a lasting rearrangement of the film.", "r²SCAN": 24.8, "LAK": 24.8, "HSE06": 25.6}, {"note": "Its form leaves a lasting rearrangement of the film.", "r²SCAN": 12.8, "LAK": 12.7, "HSE06": 13.2}, {"member": "cell 8, site 148, Ga 40 (4 O)", "note": "Its form leaves a lasting rearrangement of the film.", "r²SCAN": 16.4, "LAK": 16.4, "HSE06": 16.9}, {"member": "cell 8, site 160, Ga 0 (4 O)", "r²SCAN": 6.7, "LAK": 6.6, "HSE06": 6.8}, {"member": "cell 8, site 77, Ga 15 (4 O)", "note": "Its form leaves a lasting rearrangement of the film.", "r²SCAN": 18.5, "LAK": 18.5, "HSE06": 19.3}]}, {"quantity": "the size of ⁶⁷Zn's C_Q at the nearest metal to an H on metal at charge −1, in MHz", "methods_and_checks": ["Plane-wave PAW DFT in VASP 6.6.1, with the potentials In_d, Ga_d_GW, Zn, O and H, at 450 eV, in a periodic amorphous cell of about 72 metal atoms, made self-consistent at the one k-point (¼, ¼, ¼). Each run begins with a rough one in PBEsol, which in a charged cell gives a BRMIX warning, as it starts from neutral atoms. Every run is a single point at a structure that r²SCAN relaxed in our DFT code, in a cell that a learned potential had quenched. A defect's structure is a minimum from a search about one site. It needn't be the lowest there, nor its charge the stable one. The cell has one defect for about 100 O, and a uniform background cancels any charge. Its O are matched to the perfect film's by the least movement, which also names any vacant site, and a distance from the defect is from the nearest of that site and its H. r²SCAN and LAK are meta-GGAs, and HSE06 is a screened hybrid. A quadrupole coupling, as NMR sees it, is C_Q = eQV_zz/h, where V_zz is the largest principal value in size of the electric field gradient at the nucleus, with the atoms at rest and no spin. η is that tensor's asymmetry, from 0 to 1, and near 1 the sign of C_Q means little. Q is 2.85783 for ²H, −25.58 for ¹⁷O, 772 for ¹¹⁵In, 107 for ⁷¹Ga and 122 for ⁶⁷Zn, in mb (Pyykkö, Mol. Phys. 116, 1328, 2018), the last good to 8%. The cores are frozen, so their polarisation is left out. The atoms described are any H, any hydroxyl's O, the nearest metal to any H on metal and, where electrons are trapped, the nearby metal or pair of metals whose spheres gain most s electrons in r²SCAN. Beside an H, those must also match the metals that hold the electrons in our DFT code. If that leaves no O or no metal, the most changed one is added, which is that within 4 Å whose 1s level the defect moves most, up or down. In, Ga and Zn count as bonded to O within 2.65, 2.35 and 2.5 Å, and to H within 2.45, 2.2 and 2.25, and H to O within 1.3. Against PySCF's r²SCAN with all electrons in 11 small molecules, the gradients at In, Ga and Zn were on average 10 to 12% too small with the usual potentials, and 2 to 4% with semicore ones, which free the next s and p shells. With either they were about 4% too small at O, and 3% too large at H. In four cells of amorphous InGaZnO₄, semicore potentials raised In's by 10%, Ga's by 9% and Zn's by 4%. No value here is corrected for that. In five defects' cells with the usual potentials, a cutoff of 600 eV or four k-points moved an element's in r²SCAN by under 1% on average. No larger cell was tried, and no second code has repeated a film. Against seven measured couplings of Zn, Ga and O in crystalline oxides and hydroxides, r²SCAN's median miss was 20%, which misses our bar of 15%, LAK's 20% and HSE06's 18%. r²SCAN's were 20 to 26% too small at three Ga, 43% at the one Zn, and up to 17% too large at three O. With semicore potentials, which we tried afterwards, its median miss was 18%. We found none at In or H, or in a film."], "members": [{"member": "cell 2, site 126, Zn 48 (3 O and 1 H)", "note": "Its form leaves a lasting rearrangement of the film. Its form is of a sort that usually isn't the lowest at this charge.", "r²SCAN": 16.2, "LAK": 16.2, "HSE06": 16.3}, {"member": "cell 2, site 87, Zn 53 (2 O and 1 H)", "note": "Its form leaves a lasting rearrangement of the film. Its form is of a sort that usually isn't the lowest at this charge.", "r²SCAN": 56.6, "LAK": 57.5, "HSE06": 57.8}, {"member": "cell 3, site 167, Zn 67 (3 O and 1 H)", "note": "Its form is of a sort that usually isn't the lowest at this charge.", "LAK": 18.4, "HSE06": 18.3}, {"member": "cell 4, site 160, Zn 71 (3 O and 1 H)", "note": "Its form is of a sort that usually isn't the lowest at this charge.", "r²SCAN": 12.0, "LAK": 12.1, "HSE06": 12.3}, {"note": "Its form leaves a lasting rearrangement of the film. Its form is of a sort that usually isn't the lowest at this charge.", "r²SCAN": 22.2, "LAK": 22.7, "HSE06": 23.2}, {"note": "Its form is of a sort that usually isn't the lowest at this charge.", "r²SCAN": 14.3, "LAK": 14.2, "HSE06": 14.5}, {"member": "cell 8, site 148, Zn 54 (3 O and 1 H)", "note": "Its form is of a sort that usually isn't the lowest at this charge.", "r²SCAN": 25.6, "LAK": 25.9, "HSE06": 26.1}, {"member": "cell 8, site 77, Zn 59 (3 O and 1 H)", "note": "Its form leaves a lasting rearrangement of the film. Its form is of a sort that usually isn't the lowest at this charge.", "r²SCAN": 13.6}]}]}